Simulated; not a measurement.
{"material": "Ga in Ru at 800 K", "family": "solutes at the grain boundaries of liners, plugs and other chip metals", "design": {"metal": "Ru", "solute": "Ga", "kelvin": 800}, "subject": "A solute's segregation to high-angle grain boundaries of a metal", "method": "The DFT code: r²SCAN with PAW at 420 eV and Gaussian smearing of 0.2 eV, extrapolated to none, with spin where the host is Co, and a starting spin on solutes that may keep one. One solute lies in a crystal of 96 to 128 atoms, or at one of three high-angle boundaries in a periodic bicrystal of 80 to 112. The learned potential PET-OMat (or PET-MAD, for Ti, and for O and F in Co, Mo and W) picks up to four sites at each, and DFT relaxes them. The boundaries' widths, the harmonic vibrations and the thermal expansion come from such a potential. White and Coghlan's isotherm combines the sites. Each energy is corrected, from DFT's stress, for the strain that the cell would release if the grain could swell or the boundary widen. The boundary's stiffness is the potential's.", "check_against_measurements": {"summary": "No usable free energy of one solute was found measured in any of these metals, so the checks are on others. On fourteen pairs in Cu, Ni, Al, Pt and Nb, the change between two solutes was 0.28 eV off, against 0.46 for predicting no change, and on ten in Fe it was 0.55 against 0.35, mostly since P and S were 1.1 and 0.7 eV too strong, with nearly every large change in the right direction. The measured values were about 0.6 of ours, so the error grows with the strength. Four pairs in hcp metals were checked, which is too few for a verdict. Ca and Y in Mg (−0.37 and −0.25 eV) were near the −0.32 and −0.27 that we derived from single boundaries' profiles (Mouhib 2024, whose own value from the peak is about −0.16, and Robson 2016). Co and Cr in Zr were too strong by 1.2 and 0.5 eV, against tracer diffusion's −0.07 and 0 (Corvalán Moya 2007), and the cause is unchecked. In an as-grown Ru film, which needn't be at equilibrium, one impurity that segregates in our calculation wasn't enriched at the boundaries (Wang and co-workers). Nothing checks the deepest site or the added volume, and the clean boundaries' energies, which the reports print, failed a check against hot metals, by threefold in W and Mo.", "properties": {"free energy of segregation to the boundaries": {"bar": "unchecked", "least_change_taken_as_resolved": "0.7 eV"}}, "failed": {"a clean boundary's energy": "an error in a change of 0.60 in the logarithm, against a bar of 0.30 and 0.50 for predicting no change"}}, "limits": "Three ordered boundaries stand for a polycrystal's. The sites fill independently, so solutes neither attract nor repel one another, beyond their own images 5 to 10 Å away. Whether the solute would dissolve or precipitate isn't tested. A site is set aside if the boundary rebuilds around it and stays so without the solute. In the small cell one grain can slide about 1 Å towards a solute. Such sites are kept, and their number is rough. A solute with no preference comes out near −0.05 eV, since the sites that are counted can make several monolayers. The boundaries in Ti, hcp Co and Au include twins or other boundaries of low energy, since some that are more general rebuild in the potential. r²SCAN in the DFT code gives hcp Co a fault of −75 mJ/m², against a measured 27 (Korner 1983), and magnetises Pd, which is held nonmagnetic here. The causes are unchecked. A solute with spin starts from one state in each cell, and no lower one is sought. In test cells of non-magnetic metals, of which only Cu's had a grain boundary, other starts lowered none by more than 0.13 eV, except Co in Au (0.7 eV). At the twist boundaries of Ti and hcp Co, the k-mesh lacks some of the cell's symmetry along its long axis, which the DFT code may warn of. The effect wasn't measured.", "values": [{"property": "volume that one dissolved atom adds", "value": 0.881, "unit": "Å³"}, {"property": "free energy of segregation to the boundaries", "value": -0.562, "unit": "eV"}, {"property": "segregation energy at the deepest site that was calculated", "value": -0.728, "unit": "eV"}], "free_energy_of_segregation_eV_by_kelvin": {"400": -0.624, "500": -0.607, "600": -0.591, "700": -0.576, "800": -0.562, "900": -0.549}, "report": "Ru is hcp here, with a = 2.704 Å, c = 4.262 Å and a bulk modulus of 339 GPa.\nIn the grain, Ga (in place of one Ru, 12 neighbours at 2.67–2.73 Å and the next at 3.78) changes the volume by +0.88 Å³, or +7% of one Ru atom's. The learned potential PET-OMat relaxed that cell, and r²SCAN relaxed it further.\nThe energy to move one Ga from the grain to each site, without vibrations, so that a negative one attracts it. The learned potential PET-OMat picked and first relaxed these sites, and r²SCAN in the DFT code relaxed them further wherever its forces asked for that. A site's number names a place in that clean boundary, and is the same for every solute in this metal. Its count can take in other sites that are nearly alike.\n  Σ7(21-30) tilt, clean 1.90 J/m² at 0 K:\n    -0.73 eV, counted as 6.6 sites/nm² (in place of one Ru, 0.1 Å from site 2, 10 neighbours at 2.56–2.82 Å and the next at 3.66)\n    -0.62 eV, counted as 6.6 sites/nm² (in place of one Ru, 0.1 Å from site 1, 10 neighbours at 2.46–2.68 Å and the next at 3.53)\n    -0.18 eV, counted as 6.6 sites/nm² (in place of one Ru, 0.2 Å from site 3, 9 neighbours at 2.44–2.73 Å and the next at 3.24)\n  (11-22) twin, clean 0.77 J/m² at 0 K:\n    -0.30 eV, counted as 8.5 sites/nm² (in place of one Ru, 0.1 Å from site 3, with like sites only 2.65 Å apart, 12 neighbours at 2.62–2.80 Å and the next at 3.74)\n    -0.27 eV, counted as 16.9 sites/nm² (in place of one Ru, 0.0 Å from site 1, with like sites only 2.50 Å apart, 11 neighbours at 2.54–2.78 Å and the next at 3.66)\n    -0.12 eV, counted as 16.9 sites/nm² (in place of one Ru, 0.0 Å from site 2, with like sites only 2.65 Å apart, 12 neighbours at 2.64–2.74 Å and the next at 3.73)\n  Σ7(0001) twist, clean 1.19 J/m² at 0 K:\n    -0.69 eV, counted as 15.8 sites/nm² (in place of one Ru, 0.1 Å from site 8, 12 neighbours at 2.48–3.19 Å and the next at 3.62)\n    -0.68 eV, counted as 2.3 sites/nm² (in place of one Ru, 0.1 Å from site 6, 10 neighbours at 2.48–2.81 Å and the next at 3.07)\n    -0.30 eV, counted as 1.1 sites/nm² (in place of one Ru, with the grains slid, 12 neighbours at 2.65–2.73 Å and the next at 3.76)\nTo the three boundaries together, at 800 K and a quarter of a monolayer, the free energy of segregation is -0.56 eV. It would be -0.64 without the vibrations and thermal expansion, which are the learned potential's, on the structures that it relaxed.", "cells": [{"cell": "clean grain", "k_mesh": [5, 5, 5], "energy_eV": -565507.420461315, "stress_GPa": [[-0.1759, 0.0, -0.0], [0.0, -0.1759, -0.0], [-0.0, -0.0, -0.1115]], "total_site_moment_bohr_magnetons": 0.0, "start_made_by": "the ideal lattice", "start_angstrom": {"symbols": ["Ru", "Ru", "Ru", "Ru", "Ru", "Ru", "Ru", "Ru", "Ru", "Ru", "Ru", "Ru", "Ru", "Ru", "Ru", "Ru", "Ru", "Ru", "Ru", "Ru", "Ru", "Ru", "Ru", "Ru", "Ru", "Ru", "Ru", "Ru", "Ru", "Ru", "Ru", "Ru", "Ru", "Ru", "Ru", "Ru", "Ru", "Ru", "Ru", "Ru", "Ru", "Ru", "Ru", "Ru", "Ru", "Ru", "Ru", "Ru", "Ru", "Ru", "Ru", "Ru", "Ru", "Ru", "Ru", "Ru", "Ru", "Ru", "Ru", "Ru", "Ru", "Ru", "Ru", "Ru", "Ru", "Ru", "Ru", "Ru", "Ru", "Ru", "Ru", "Ru", "Ru", "Ru", "Ru", "Ru", "Ru", "Ru", "Ru", "Ru", "Ru", "Ru", "Ru", "Ru", "Ru", "Ru", "Ru", "Ru", "Ru", "Ru", "Ru", "Ru", "Ru", "Ru", "Ru", "Ru"], "cell": [[10.8148, 0.0, 0.0], [-5.4074, 9.365892, 0.0], [0.0, 0.0, 12.7848]], "positions": [[0.0, 0.0, 0.0], [0.0, 1.560982, 2.1308], [0.0, 0.0, 4.2616], [0.0, 1.560982, 6.3924], [0.0, 0.0, 8.5232], [0.0, 1.560982, 10.654], [-1.35185, 2.341473, 0.0], [-1.35185, 3.902455, 2.1308], [-1.35185, 2.341473, 4.2616], [-1.35185, 3.902455, 6.3924], [-1.35185, 2.341473, 8.5232], [-1.35185, 3.902455, 10.654], [-2.7037, 4.682946, 0.0], [-2.7037, 6.243928, 2.1308], [-2.7037, 4.682946, 4.2616], [-2.7037, 6.243928, 6.3924], [-2.7037, 4.682946, 8.5232], [-2.7037, 6.243928, 10.654], [-4.05555, 7.024419, 0.0], [-4.05555, 8.585401, 2.1308], [-4.05555, 7.024419, 4.2616], [-4.05555, 8.585401, 6.3924], [-4.05555, 7.024419, 8.5232], [-4.05555, 8.585401, 10.654], [2.7037, 0.0, 0.0], [2.7037, 1.560982, 2.1308], [2.7037, 0.0, 4.2616], [2.7037, 1.560982, 6.3924], [2.7037, 0.0, 8.5232], [2.7037, 1.560982, 10.654], [1.35185, 2.341473, 0.0], [1.35185, 3.902455, 2.1308], [1.35185, 2.341473, 4.2616], [1.35185, 3.902455, 6.3924], [1.35185, 2.341473, 8.5232], [1.35185, 3.902455, 10.654], [0.0, 4.682946, 0.0], [0.0, 6.243928, 2.1308], [0.0, 4.682946, 4.2616], [0.0, 6.243928, 6.3924], [0.0, 4.682946, 8.5232], [0.0, 6.243928, 10.654], [-1.35185, 7.024419, 0.0], [-1.35185, 8.585401, 2.1308], [-1.35185, 7.024419, 4.2616], [-1.35185, 8.585401, 6.3924], [-1.35185, 7.024419, 8.5232], [-1.35185, 8.585401, 10.654], [5.4074, 0.0, 0.0], [5.4074, 1.560982, 2.1308], [5.4074, 0.0, 4.2616], [5.4074, 1.560982, 6.3924], [5.4074, 0.0, 8.5232], [5.4074, 1.560982, 10.654], [4.05555, 2.341473, 0.0], [4.05555, 3.902455, 2.1308], [4.05555, 2.341473, 4.2616], [4.05555, 3.902455, 6.3924], [4.05555, 2.341473, 8.5232], [4.05555, 3.902455, 10.654], [2.7037, 4.682946, 0.0], [2.7037, 6.243928, 2.1308], [2.7037, 4.682946, 4.2616], [2.7037, 6.243928, 6.3924], [2.7037, 4.682946, 8.5232], [2.7037, 6.243928, 10.654], [1.35185, 7.024419, 0.0], [1.35185, 8.585401, 2.1308], [1.35185, 7.024419, 4.2616], [1.35185, 8.585401, 6.3924], [1.35185, 7.024419, 8.5232], [1.35185, 8.585401, 10.654], [8.1111, 0.0, 0.0], [8.1111, 1.560982, 2.1308], [8.1111, 0.0, 4.2616], [8.1111, 1.560982, 6.3924], [8.1111, 0.0, 8.5232], [8.1111, 1.560982, 10.654], [6.75925, 2.341473, 0.0], [6.75925, 3.902455, 2.1308], [6.75925, 2.341473, 4.2616], [6.75925, 3.902455, 6.3924], [6.75925, 2.341473, 8.5232], [6.75925, 3.902455, 10.654], [5.4074, 4.682946, 0.0], [5.4074, 6.243928, 2.1308], [5.4074, 4.682946, 4.2616], [5.4074, 6.243928, 6.3924], [5.4074, 4.682946, 8.5232], [5.4074, 6.243928, 10.654], [4.05555, 7.024419, 0.0], [4.05555, 8.585401, 2.1308], [4.05555, 7.024419, 4.2616], [4.05555, 8.585401, 6.3924], [4.05555, 7.024419, 8.5232], [4.05555, 8.585401, 10.654]]}, "relaxed_by_dft_angstrom": {"symbols": ["Ru", "Ru", "Ru", "Ru", "Ru", "Ru", "Ru", "Ru", "Ru", "Ru", "Ru", "Ru", "Ru", "Ru", "Ru", "Ru", "Ru", "Ru", "Ru", "Ru", "Ru", "Ru", "Ru", "Ru", "Ru", "Ru", "Ru", "Ru", "Ru", "Ru", "Ru", "Ru", "Ru", "Ru", "Ru", "Ru", "Ru", "Ru", "Ru", "Ru", "Ru", "Ru", "Ru", "Ru", "Ru", "Ru", "Ru", "Ru", "Ru", "Ru", "Ru", "Ru", "Ru", "Ru", "Ru", "Ru", "Ru", "Ru", "Ru", "Ru", "Ru", "Ru", "Ru", "Ru", "Ru", "Ru", "Ru", "Ru", "Ru", "Ru", "Ru", "Ru", "Ru", "Ru", "Ru", "Ru", "Ru", "Ru", "Ru", "Ru", "Ru", "Ru", "Ru", "Ru", "Ru", "Ru", "Ru", "Ru", "Ru", "Ru", "Ru", "Ru", "Ru", "Ru", "Ru", "Ru"], "cell": [[10.8148, 0.0, 0.0], [-5.4074, 9.365892, 0.0], [0.0, 0.0, 12.7848]], "positions": [[-0.0, -0.0, -0.0], [0.0, 1.560982, 2.1308], [-0.0, -0.0, 4.2616], [0.0, 1.560982, 6.3924], [-0.0, -0.0, 8.5232], [0.0, 1.560982, 10.654], [-1.35185, 2.341473, -0.0], [-1.35185, 3.902455, 2.1308], [-1.35185, 2.341473, 4.2616], [-1.35185, 3.902455, 6.3924], [-1.35185, 2.341473, 8.5232], [-1.35185, 3.902455, 10.654], [-2.7037, 4.682946, -0.0], [-2.7037, 6.243928, 2.1308], [-2.7037, 4.682946, 4.2616], [-2.7037, 6.243928, 6.3924], [-2.7037, 4.682946, 8.5232], [-2.7037, 6.243928, 10.654], [-4.05555, 7.024419, -0.0], [-4.05555, 8.585401, 2.1308], [-4.05555, 7.024419, 4.2616], [-4.05555, 8.585401, 6.3924], [-4.05555, 7.024419, 8.5232], [-4.05555, 8.585401, 10.654], [2.7037, -0.0, -0.0], [2.7037, 1.560982, 2.1308], [2.7037, -0.0, 4.2616], [2.7037, 1.560982, 6.3924], [2.7037, -0.0, 8.5232], [2.7037, 1.560982, 10.654], [1.35185, 2.341473, -0.0], [1.35185, 3.902455, 2.1308], [1.35185, 2.341473, 4.2616], [1.35185, 3.902455, 6.3924], [1.35185, 2.341473, 8.5232], [1.35185, 3.902455, 10.654], [-0.0, 4.682946, -0.0], [0.0, 6.243928, 2.1308], [-0.0, 4.682946, 4.2616], [0.0, 6.243928, 6.3924], [-0.0, 4.682946, 8.5232], [0.0, 6.243928, 10.654], [-1.35185, 7.024419, -0.0], [-1.35185, 8.585401, 2.1308], [-1.35185, 7.024419, 4.2616], [-1.35185, 8.585401, 6.3924], [-1.35185, 7.024419, 8.5232], [-1.35185, 8.585401, 10.654], [5.4074, -0.0, -0.0], [5.4074, 1.560982, 2.1308], [5.4074, -0.0, 4.2616], [5.4074, 1.560982, 6.3924], [5.4074, -0.0, 8.5232], [5.4074, 1.560982, 10.654], [4.05555, 2.341473, -0.0], [4.05555, 3.902455, 2.1308], [4.05555, 2.341473, 4.2616], [4.05555, 3.902455, 6.3924], [4.05555, 2.341473, 8.5232], [4.05555, 3.902455, 10.654], [2.7037, 4.682946, -0.0], [2.7037, 6.243928, 2.1308], [2.7037, 4.682946, 4.2616], [2.7037, 6.243928, 6.3924], [2.7037, 4.682946, 8.5232], [2.7037, 6.243928, 10.654], [1.35185, 7.024419, -0.0], [1.35185, 8.585401, 2.1308], [1.35185, 7.024419, 4.2616], [1.35185, 8.585401, 6.3924], [1.35185, 7.024419, 8.5232], [1.35185, 8.585401, 10.654], [8.1111, -0.0, -0.0], [8.1111, 1.560982, 2.1308], [8.1111, -0.0, 4.2616], [8.1111, 1.560982, 6.3924], [8.1111, -0.0, 8.5232], [8.1111, 1.560982, 10.654], [6.75925, 2.341473, -0.0], [6.75925, 3.902455, 2.1308], [6.75925, 2.341473, 4.2616], [6.75925, 3.902455, 6.3924], [6.75925, 2.341473, 8.5232], [6.75925, 3.902455, 10.654], [5.4074, 4.682946, -0.0], [5.4074, 6.243928, 2.1308], [5.4074, 4.682946, 4.2616], [5.4074, 6.243928, 6.3924], [5.4074, 4.682946, 8.5232], [5.4074, 6.243928, 10.654], [4.05555, 7.024419, -0.0], [4.05555, 8.585401, 2.1308], [4.05555, 7.024419, 4.2616], [4.05555, 8.585401, 6.3924], [4.05555, 7.024419, 8.5232], [4.05555, 8.585401, 10.654]]}}, {"cell": "grain with one Ga", "site": "in place of one Ru, 12 neighbours at 2.67–2.73 Å and the next at 3.78", "energy_from_the_grain_eV": 0.0, "k_mesh": [5, 5, 5], "energy_eV": -563407.0635808216, "stress_GPa": [[-0.2901, -0.0, -0.0], [-0.0, -0.2901, -0.0], [-0.0, -0.0, -0.5745]], "total_site_moment_bohr_magnetons": 0.0, "start_made_by": "relaxation in the learned potential PET-OMat", "start_angstrom": {"symbols": ["Ga", "Ru", "Ru", "Ru", "Ru", "Ru", "Ru", "Ru", "Ru", "Ru", "Ru", "Ru", "Ru", "Ru", "Ru", "Ru", "Ru", "Ru", "Ru", "Ru", "Ru", "Ru", "Ru", "Ru", "Ru", "Ru", "Ru", "Ru", "Ru", "Ru", "Ru", "Ru", "Ru", "Ru", "Ru", "Ru", "Ru", "Ru", "Ru", "Ru", "Ru", "Ru", "Ru", "Ru", "Ru", "Ru", "Ru", "Ru", "Ru", "Ru", "Ru", "Ru", "Ru", "Ru", "Ru", "Ru", "Ru", "Ru", "Ru", "Ru", "Ru", "Ru", "Ru", "Ru", "Ru", "Ru", "Ru", "Ru", "Ru", "Ru", "Ru", "Ru", "Ru", "Ru", "Ru", "Ru", "Ru", "Ru", "Ru", "Ru", "Ru", "Ru", "Ru", "Ru", "Ru", "Ru", "Ru", "Ru", "Ru", "Ru", "Ru", "Ru", "Ru", "Ru", "Ru", "Ru"], "cell": [[10.8148, 0.0, 0.0], [-5.4074, 9.365892, 0.0], [0.0, 0.0, 12.7848]], "positions": [[0.000944, 0.003896, 0.004883], [0.000944, 1.570255, 2.165021], [0.000944, 0.003896, 4.256952], [0.000944, 1.562329, 6.397283], [0.000944, 0.003896, 8.537614], [0.000944, 1.570255, 10.629545], [-1.373128, 2.363056, 0.004883], [-1.350877, 3.907855, 2.13981], [-1.353487, 2.347602, 4.272151], [-1.351005, 3.908417, 6.397283], [-1.353487, 2.347602, 8.522415], [-1.350877, 3.907855, 10.654756], [-2.698394, 4.689361, 0.004883], [-2.70144, 6.247098, 2.13981], [-2.702779, 4.686829, 4.266969], [-2.701017, 6.246706, 6.397283], [-2.702779, 4.686829, 8.527597], [-2.70144, 6.247098, 10.654756], [-4.0504, 7.000227, 0.004883], [-4.04995, 8.586609, 2.165021], [-4.053963, 7.024964, 4.272151], [-4.056814, 8.590572, 6.397283], [-4.053963, 7.024964, 8.522415], [-4.04995, 8.586609, 10.629545], [2.731072, 0.014298, 0.004883], [2.702464, 1.56362, 2.136418], [2.707868, 0.005015, 4.272151], [2.703716, 1.564342, 6.397283], [2.707868, 0.005015, 8.522415], [2.702464, 1.56362, 10.658149], [1.375016, 2.363056, 0.004883], [1.352765, 3.907855, 2.13981], [1.355375, 2.347602, 4.272151], [1.352893, 3.908417, 6.397283], [1.355375, 2.347602, 8.522415], [1.352765, 3.907855, 10.654756], [0.000944, 4.684915, 0.004883], [0.000944, 6.247824, 2.135104], [0.000944, 4.688334, 4.266202], [0.000944, 6.247824, 6.397283], [0.000944, 4.688334, 8.528364], [0.000944, 6.247824, 10.659462], [-1.352575, 7.029279, 0.004883], [-1.349619, 8.588521, 2.13981], [-1.349614, 7.02757, 4.266202], [-1.349068, 8.58835, 6.397283], [-1.349614, 7.02757, 8.528364], [-1.349619, 8.588521, 10.654756], [5.408344, -0.00114, 0.004883], [5.408344, 1.565433, 2.13752], [5.408344, 0.003923, 4.266969], [5.408344, 1.565317, 6.397283], [5.408344, 0.003923, 8.527597], [5.408344, 1.565433, 10.657046], [4.054954, 2.34448, 0.004883], [4.056974, 3.906074, 2.13752], [4.055082, 2.344554, 4.266223], [4.056874, 3.906132, 6.397283], [4.055082, 2.344554, 8.528343], [4.056974, 3.906074, 10.657046], [2.700282, 4.689361, 0.004883], [2.703328, 6.247098, 2.13981], [2.704667, 4.686829, 4.266969], [2.702905, 6.246706, 6.397283], [2.704667, 4.686829, 8.527597], [2.703328, 6.247098, 10.654756], [1.354464, 7.029279, 0.004883], [1.351507, 8.588521, 2.13981], [1.351502, 7.02757, 4.266202], [1.350956, 8.58835, 6.397283], [1.351502, 7.02757, 8.528364], [1.351507, 8.588521, 10.654756], [8.085616, 0.014298, 0.004883], [8.114224, 1.56362, 2.136418], [8.10882, 0.005015, 4.272151], [8.112972, 1.564342, 6.397283], [8.10882, 0.005015, 8.522415], [8.114224, 1.56362, 10.658149], [6.761734, 2.34448, 0.004883], [6.759714, 3.906074, 2.13752], [6.761606, 2.344554, 4.266223], [6.759814, 3.906132, 6.397283], [6.761606, 2.344554, 8.528343], [6.759714, 3.906074, 10.657046], [5.408344, 4.688621, 0.004883], [5.408344, 6.250341, 2.136418], [5.408344, 4.688473, 4.266223], [5.408344, 6.248897, 6.397283], [5.408344, 4.688473, 8.528343], [5.408344, 6.250341, 10.658149], [4.052288, 7.000227, 0.004883], [4.051838, 8.586609, 2.165021], [4.055851, 7.024964, 4.272151], [4.058702, 8.590572, 6.397283], [4.055851, 7.024964, 8.522415], [4.051838, 8.586609, 10.629545]]}, "relaxed_by_dft_angstrom": {"symbols": ["Ga", "Ru", "Ru", "Ru", "Ru", "Ru", "Ru", "Ru", "Ru", "Ru", "Ru", "Ru", "Ru", "Ru", "Ru", "Ru", "Ru", "Ru", "Ru", "Ru", "Ru", "Ru", "Ru", "Ru", "Ru", "Ru", "Ru", "Ru", "Ru", "Ru", "Ru", "Ru", "Ru", "Ru", "Ru", "Ru", "Ru", "Ru", "Ru", "Ru", "Ru", "Ru", "Ru", "Ru", "Ru", "Ru", "Ru", "Ru", "Ru", "Ru", "Ru", "Ru", "Ru", "Ru", "Ru", "Ru", "Ru", "Ru", "Ru", "Ru", "Ru", "Ru", "Ru", "Ru", "Ru", "Ru", "Ru", "Ru", "Ru", "Ru", "Ru", "Ru", "Ru", "Ru", "Ru", "Ru", "Ru", "Ru", "Ru", "Ru", "Ru", "Ru", "Ru", "Ru", "Ru", "Ru", "Ru", "Ru", "Ru", "Ru", "Ru", "Ru", "Ru", "Ru", "Ru", "Ru"], "cell": [[10.8148, 0.0, 0.0], [-5.4074, 9.365892, 0.0], [0.0, 0.0, 12.7848]], "positions": [[0.000944, 0.003896, 0.004883], [0.000944, 1.569414, 2.166075], [0.000944, 0.003896, 4.260273], [0.000944, 1.563427, 6.397283], [0.000944, 0.003896, 8.534293], [0.000944, 1.569414, 10.628491], [-1.370237, 2.361504, 0.004883], [-1.352558, 3.907036, 2.138841], [-1.354258, 2.348712, 4.270102], [-1.352327, 3.907528, 6.397283], [-1.354258, 2.348712, 8.524464], [-1.352558, 3.907036, 10.655725], [-2.699996, 4.688436, 0.004883], [-2.702989, 6.246051, 2.138841], [-2.703352, 4.686499, 4.268858], [-2.702447, 6.246005, 6.397283], [-2.703352, 4.686499, 8.525709], [-2.702989, 6.246051, 10.655725], [-4.050299, 7.003507, 0.004883], [-4.050678, 8.58703, 2.166075], [-4.053387, 7.023741, 4.270102], [-4.055863, 8.590023, 6.397283], [-4.053387, 7.023741, 8.524464], [-4.050678, 8.58703, 10.628491], [2.728282, 0.01257, 0.004883], [2.70461, 1.564859, 2.134673], [2.709215, 0.005128, 4.270102], [2.703332, 1.564121, 6.397283], [2.709215, 0.005128, 8.524464], [2.70461, 1.564859, 10.659893], [1.372125, 2.361504, 0.004883], [1.354446, 3.907036, 2.138841], [1.356146, 2.348712, 4.270102], [1.354215, 3.907528, 6.397283], [1.356146, 2.348712, 8.524464], [1.354446, 3.907036, 10.655725], [0.000944, 4.682282, 0.004883], [0.000944, 6.247824, 2.135586], [0.000944, 4.68694, 4.264416], [0.000944, 6.247824, 6.397283], [0.000944, 4.68694, 8.53015], [0.000944, 6.247824, 10.65898], [-1.354855, 7.030596, 0.004883], [-1.349487, 8.590386, 2.138841], [-1.350821, 7.028266, 4.264416], [-1.349176, 8.589939, 6.397283], [-1.350821, 7.028266, 8.53015], [-1.349487, 8.590386, 10.655725], [5.408344, 0.00071, 0.004883], [5.408344, 1.564527, 2.13817], [5.408344, 0.004584, 4.268858], [5.408344, 1.565499, 6.397283], [5.408344, 0.004584, 8.525709], [5.408344, 1.564527, 10.656397], [4.052562, 2.343099, 0.004883], [4.05619, 3.906527, 2.13817], [4.053472, 2.343625, 4.264649], [4.057032, 3.906041, 6.397283], [4.053472, 2.343625, 8.529917], [4.05619, 3.906527, 10.656397], [2.701884, 4.688436, 0.004883], [2.704877, 6.246051, 2.138841], [2.70524, 4.686499, 4.268858], [2.704335, 6.246005, 6.397283], [2.70524, 4.686499, 8.525709], [2.704877, 6.246051, 10.655725], [1.356743, 7.030596, 0.004883], [1.351375, 8.590386, 2.138841], [1.352709, 7.028266, 4.264416], [1.351064, 8.589939, 6.397283], [1.352709, 7.028266, 8.53015], [1.351375, 8.590386, 10.655725], [8.088406, 0.01257, 0.004883], [8.112078, 1.564859, 2.134673], [8.107473, 0.005128, 4.270102], [8.113356, 1.564121, 6.397283], [8.107473, 0.005128, 8.524464], [8.112078, 1.564859, 10.659893], [6.764126, 2.343099, 0.004883], [6.760498, 3.906527, 2.13817], [6.763216, 2.343625, 4.264649], [6.759656, 3.906041, 6.397283], [6.763216, 2.343625, 8.529917], [6.760498, 3.906527, 10.656397], [5.408344, 4.691382, 0.004883], [5.408344, 6.247864, 2.134673], [5.408344, 4.690332, 4.264649], [5.408344, 6.24934, 6.397283], [5.408344, 4.690332, 8.529917], [5.408344, 6.247864, 10.659893], [4.052187, 7.003507, 0.004883], [4.052566, 8.58703, 2.166075], [4.055275, 7.023741, 4.270102], [4.057751, 8.590023, 6.397283], [4.055275, 7.023741, 8.524464], [4.052566, 8.58703, 10.628491]]}}, {"cell": "clean Σ7(21-30) tilt boundary", "k_mesh": [4, 5, 2], "energy_eV": -518367.3519199305, "stress_GPa": [[-1.9468, 0.0, -0.1943], [0.0, -1.3993, 0.0], [-0.1943, 0.0, 0.2941]], "total_site_moment_bohr_magnetons": 0.0, "start_made_by": "relaxation in the learned potential PET-OMat", "start_angstrom": {"symbols": ["Ru", "Ru", "Ru", "Ru", "Ru", "Ru", "Ru", "Ru", "Ru", "Ru", "Ru", "Ru", "Ru", "Ru", "Ru", "Ru", "Ru", "Ru", "Ru", "Ru", "Ru", "Ru", "Ru", "Ru", "Ru", "Ru", "Ru", "Ru", "Ru", "Ru", "Ru", "Ru", "Ru", "Ru", "Ru", "Ru", "Ru", "Ru", "Ru", "Ru", "Ru", "Ru", "Ru", "Ru", "Ru", "Ru", "Ru", "Ru", "Ru", "Ru", "Ru", "Ru", "Ru", "Ru", "Ru", "Ru", "Ru", "Ru", "Ru", "Ru", "Ru", "Ru", "Ru", "Ru", "Ru", "Ru", "Ru", "Ru", "Ru", "Ru", "Ru", "Ru", "Ru", "Ru", "Ru", "Ru", "Ru", "Ru", "Ru", "Ru", "Ru", "Ru", "Ru", "Ru", "Ru", "Ru", "Ru", "Ru"], "cell": [[8.5232, 0.0, 0.0], [0.0, 7.153318, 0.0], [1.70464, 0.0, 19.963102]], "positions": [[2.776011, 2.467743, 15.39918], [4.81435, 0.773659, 15.719902], [2.808859, 4.809463, 16.422258], [4.910156, 3.308868, 16.615351], [2.728512, 0.270566, 17.133561], [4.891483, 5.930057, 17.470215], [2.756211, 2.788362, 18.078582], [4.881137, 1.284975, 18.338855], [2.767071, 5.379304, 18.95498], [4.892705, 3.832356, 19.229319], [2.755168, 0.773532, 19.828741], [3.191268, 6.391709, 0.158224], [1.053731, 3.332886, 0.757645], [3.179365, 1.785938, 1.031984], [1.065299, 5.880266, 1.648109], [3.190225, 4.376879, 1.908382], [1.054953, 1.235184, 2.516749], [3.217925, 6.894676, 2.853404], [1.03628, 3.856374, 3.371614], [3.137577, 2.355778, 3.564706], [1.132086, 6.391582, 4.267062], [3.170425, 4.697498, 4.587784], [1.891945, 6.044402, 14.569336], [4.115206, 4.350318, 14.248614], [1.859097, 1.232805, 13.546257], [4.0194, 6.885527, 13.353165], [1.939445, 3.847225, 12.834955], [4.038073, 2.353398, 12.4983], [1.911745, 6.365021, 11.889934], [4.048419, 4.861634, 11.62966], [1.900885, 1.802645, 11.013536], [4.036851, 0.255697, 10.739197], [1.912788, 4.350191, 10.139775], [4.033648, 2.81505, 9.847189], [1.909585, 6.909545, 9.247768], [4.045551, 5.362597, 8.973429], [1.898017, 2.303607, 8.357304], [4.034691, 0.800221, 8.097031], [1.908363, 4.811843, 7.488664], [4.006992, 3.318017, 7.15201], [1.927036, 0.279715, 6.6338], [4.087339, 5.932437, 6.440707], [1.83123, 2.814923, 5.738351], [4.054491, 1.120839, 5.417629], [7.037611, 2.467743, 15.39918], [9.07595, 0.773659, 15.719902], [7.070459, 4.809463, 16.422258], [9.171756, 3.308868, 16.615351], [6.990112, 0.270566, 17.133561], [9.153083, 5.930057, 17.470215], [7.017811, 2.788362, 18.078582], [9.142737, 1.284975, 18.338855], [7.028671, 5.379304, 18.95498], [9.154305, 3.832356, 19.229319], [7.016768, 0.773532, 19.828741], [7.452868, 6.391709, 0.158224], [5.315331, 3.332886, 0.757645], [7.440965, 1.785938, 1.031984], [5.326899, 5.880266, 1.648109], [7.451825, 4.376879, 1.908382], [5.316553, 1.235184, 2.516749], [7.479525, 6.894676, 2.853404], [5.29788, 3.856374, 3.371614], [7.399177, 2.355778, 3.564706], [5.393686, 6.391582, 4.267062], [7.432025, 4.697498, 4.587784], [6.153545, 6.044402, 14.569336], [8.376806, 4.350318, 14.248614], [6.120697, 1.232805, 13.546257], [8.281, 6.885527, 13.353165], [6.201045, 3.847225, 12.834955], [8.299673, 2.353398, 12.4983], [6.173345, 6.365021, 11.889934], [8.310019, 4.861634, 11.62966], [6.162485, 1.802645, 11.013536], [8.298451, 0.255697, 10.739197], [6.174388, 4.350191, 10.139775], [8.295248, 2.81505, 9.847189], [6.171185, 6.909545, 9.247768], [8.307151, 5.362597, 8.973429], [6.159617, 2.303607, 8.357304], [8.296291, 0.800221, 8.097031], [6.169963, 4.811843, 7.488664], [8.268592, 3.318017, 7.15201], [6.188636, 0.279715, 6.6338], [8.348939, 5.932437, 6.440707], [6.09283, 2.814923, 5.738351], [8.316091, 1.120839, 5.417629]]}, "relaxed_by_dft_angstrom": {"symbols": ["Ru", "Ru", "Ru", "Ru", "Ru", "Ru", "Ru", "Ru", "Ru", "Ru", "Ru", "Ru", "Ru", "Ru", "Ru", "Ru", "Ru", "Ru", "Ru", "Ru", "Ru", "Ru", "Ru", "Ru", "Ru", "Ru", "Ru", "Ru", "Ru", "Ru", "Ru", "Ru", "Ru", "Ru", "Ru", "Ru", "Ru", "Ru", "Ru", "Ru", "Ru", "Ru", "Ru", "Ru", "Ru", "Ru", "Ru", "Ru", "Ru", "Ru", "Ru", "Ru", "Ru", "Ru", "Ru", "Ru", "Ru", "Ru", "Ru", "Ru", "Ru", "Ru", "Ru", "Ru", "Ru", "Ru", "Ru", "Ru", "Ru", "Ru", "Ru", "Ru", "Ru", "Ru", "Ru", "Ru", "Ru", "Ru", "Ru", "Ru", "Ru", "Ru", "Ru", "Ru", "Ru", "Ru", "Ru", "Ru"], "cell": [[8.5232, 0.0, 0.0], [0.0, 7.153318, 0.0], [1.70464, 0.0, 19.963102]], "positions": [[2.792939, 2.470579, 15.385663], [4.820038, 0.774963, 15.722525], [2.79721, 4.809615, 16.422747], [4.915034, 3.316141, 16.624051], [2.727698, 0.266132, 17.116726], [4.895806, 5.927528, 17.459346], [2.752251, 2.7919, 18.072593], [4.882865, 1.288611, 18.333454], [2.772863, 5.387952, 18.953972], [4.893718, 3.840813, 19.221853], [2.755332, 0.76991, 19.826138], [3.191104, 6.395331, 0.160826], [1.052719, 3.324428, 0.765111], [3.173573, 1.777289, 1.032992], [1.063571, 5.87663, 1.65351], [3.194185, 4.373341, 1.914371], [1.05063, 1.237713, 2.527618], [3.218738, 6.89911, 2.870238], [1.031402, 3.849101, 3.362913], [3.149226, 2.355627, 3.564217], [1.126398, 6.390279, 4.264439], [3.153497, 4.694662, 4.601301], [1.875017, 6.047238, 14.582852], [4.109518, 4.351622, 14.24599], [1.870746, 1.232956, 13.545768], [4.014522, 6.8928, 13.344464], [1.940258, 3.842791, 12.851789], [4.03375, 2.350869, 12.509169], [1.915705, 6.368559, 11.895922], [4.046691, 4.86527, 11.635061], [1.895093, 1.811293, 11.014543], [4.035839, 0.264154, 10.746662], [1.912624, 4.346569, 10.142377], [4.033812, 2.818672, 9.844587], [1.910598, 6.901087, 9.240302], [4.051343, 5.353948, 8.972421], [1.899745, 2.299971, 8.351903], [4.030731, 0.796682, 8.091042], [1.912686, 4.814372, 7.477795], [4.006178, 3.322451, 7.135175], [1.931914, 0.272442, 6.6425], [4.07569, 5.932286, 6.441196], [1.836918, 2.81362, 5.740974], [4.071419, 1.118003, 5.404112], [7.054539, 2.470579, 15.385663], [9.081638, 0.774963, 15.722525], [7.05881, 4.809615, 16.422747], [9.176634, 3.316141, 16.624051], [6.989298, 0.266132, 17.116726], [9.157406, 5.927528, 17.459346], [7.013851, 2.7919, 18.072593], [9.144465, 1.288611, 18.333454], [7.034463, 5.387952, 18.953972], [9.155318, 3.840813, 19.221853], [7.016932, 0.76991, 19.826138], [7.452704, 6.395331, 0.160826], [5.314319, 3.324428, 0.765111], [7.435173, 1.777289, 1.032992], [5.325171, 5.87663, 1.65351], [7.455785, 4.373341, 1.914371], [5.31223, 1.237713, 2.527618], [7.480338, 6.89911, 2.870238], [5.293002, 3.849101, 3.362913], [7.410826, 2.355627, 3.564217], [5.387998, 6.390279, 4.264439], [7.415097, 4.694662, 4.601301], [6.136617, 6.047238, 14.582852], [8.371118, 4.351622, 14.24599], [6.132346, 1.232956, 13.545768], [8.276122, 6.8928, 13.344464], [6.201858, 3.842791, 12.851789], [8.29535, 2.350869, 12.509169], [6.177305, 6.368559, 11.895922], [8.308291, 4.86527, 11.635061], [6.156693, 1.811293, 11.014543], [8.297439, 0.264154, 10.746662], [6.174224, 4.346569, 10.142377], [8.295412, 2.818672, 9.844587], [6.172198, 6.901087, 9.240302], [8.312943, 5.353948, 8.972421], [6.161345, 2.299971, 8.351903], [8.292331, 0.796682, 8.091042], [6.174286, 4.814372, 7.477795], [8.267778, 3.322451, 7.135175], [6.193514, 0.272442, 6.6425], [8.33729, 5.932286, 6.441196], [6.098518, 2.81362, 5.740974], [8.333019, 1.118003, 5.404112]]}}, {"cell": "Σ7(21-30) tilt boundary with one Ga", "site": "in place of one Ru, 0.1 Å from site 2, 10 neighbours at 2.56–2.82 Å and the next at 3.66", "energy_from_the_grain_eV": -0.728, "k_mesh": [4, 5, 2], "energy_eV": -516267.7232733355, "stress_GPa": [[-2.249, 0.0403, -0.336], [0.0403, -1.4549, -0.0387], [-0.336, -0.0387, 0.0926]], "total_site_moment_bohr_magnetons": 0.0, "start_made_by": "relaxation in the learned potential PET-OMat", "start_angstrom": {"symbols": ["Ru", "Ru", "Ru", "Ru", "Ru", "Ru", "Ru", "Ru", "Ru", "Ru", "Ru", "Ru", "Ru", "Ru", "Ru", "Ru", "Ru", "Ru", "Ru", "Ru", "Ru", "Ru", "Ru", "Ru", "Ru", "Ru", "Ru", "Ru", "Ru", "Ru", "Ru", "Ru", "Ru", "Ru", "Ru", "Ru", "Ru", "Ru", "Ru", "Ru", "Ru", "Ru", "Ga", "Ru", "Ru", "Ru", "Ru", "Ru", "Ru", "Ru", "Ru", "Ru", "Ru", "Ru", "Ru", "Ru", "Ru", "Ru", "Ru", "Ru", "Ru", "Ru", "Ru", "Ru", "Ru", "Ru", "Ru", "Ru", "Ru", "Ru", "Ru", "Ru", "Ru", "Ru", "Ru", "Ru", "Ru", "Ru", "Ru", "Ru", "Ru", "Ru", "Ru", "Ru", "Ru", "Ru", "Ru", "Ru"], "cell": [[8.5232, 0.0, 0.0], [0.0, 7.153318, 0.0], [1.70464, 0.0, 19.963102]], "positions": [[2.7883, 2.475229, 15.392295], [4.815869, 0.777054, 15.726246], [2.7915, 4.811673, 16.427885], [4.908849, 3.318277, 16.632885], [2.721269, 0.270088, 17.122371], [4.888368, 5.930414, 17.466354], [2.744193, 2.794709, 18.080012], [4.873536, 1.290834, 18.341581], [2.762403, 5.390237, 18.95894], [4.883976, 3.84353, 19.229191], [2.746518, 0.772754, 19.833197], [3.17837, 6.396487, 0.170089], [1.04126, 3.328494, 0.767697], [3.163904, 1.781661, 1.04761], [1.047555, 5.871999, 1.660007], [3.181343, 4.372482, 1.923568], [1.039885, 1.240243, 2.531256], [3.201493, 6.897778, 2.878541], [1.00973, 3.853174, 3.348817], [3.145272, 2.356796, 3.591734], [1.099878, 6.400074, 4.264844], [3.131773, 4.752399, 4.622166], [1.883445, 6.052081, 14.585412], [4.11563, 4.353024, 14.254563], [1.879666, 1.235615, 13.549094], [4.023875, 6.896175, 13.348616], [1.950181, 3.846551, 12.857805], [4.04404, 2.352939, 12.513443], [1.927842, 6.371866, 11.900693], [4.059454, 4.866171, 11.642788], [1.908858, 1.820568, 11.006127], [4.049024, 0.266519, 10.750202], [1.926443, 4.345551, 10.146044], [4.05256, 2.822704, 9.850957], [1.924785, 6.887081, 9.238036], [4.074884, 5.354364, 8.98848], [1.919167, 2.285782, 8.385553], [4.049064, 0.798751, 8.090128], [1.937895, 4.869705, 7.479332], [4.027681, 3.332408, 7.135792], [1.944522, 0.247972, 6.644925], [4.114758, 5.91986, 6.464708], [1.807389, 2.781339, 5.751535], [4.085591, 1.110465, 5.38035], [7.049278, 2.474789, 15.394194], [9.078268, 0.777079, 15.725027], [7.052756, 4.811333, 16.428008], [9.171295, 3.318197, 16.630817], [6.982338, 0.269612, 17.121976], [9.150213, 5.930515, 17.464488], [7.00498, 2.793611, 18.079013], [9.135682, 1.291005, 18.339094], [7.023557, 5.390684, 18.958496], [9.144395, 3.843737, 19.226073], [7.00376, 0.771509, 19.831471], [7.441372, 6.398326, 0.165729], [5.300126, 3.325211, 0.772064], [7.423306, 1.779854, 1.034831], [5.310562, 5.87661, 1.657679], [7.433749, 4.374019, 1.913932], [5.303104, 1.233906, 2.527811], [7.461347, 6.905729, 2.871292], [5.272658, 3.85355, 3.374245], [7.386293, 2.360364, 3.562465], [5.370515, 6.385493, 4.269309], [7.400384, 4.700468, 4.599929], [6.144661, 6.053011, 14.587349], [8.377712, 4.351982, 14.254239], [6.141982, 1.236938, 13.551147], [8.28607, 6.895009, 13.34885], [6.212453, 3.845399, 12.860152], [8.308083, 2.353038, 12.511652], [6.189436, 6.371528, 11.902424], [8.321623, 4.866712, 11.641083], [6.170174, 1.813399, 11.019571], [8.311077, 0.267228, 10.751658], [6.189034, 4.347643, 10.155021], [8.308252, 2.821406, 9.847492], [6.187487, 6.907399, 9.246618], [8.325425, 5.355946, 8.9807], [6.17345, 2.299908, 8.357776], [8.308762, 0.802836, 8.094713], [6.194825, 4.817401, 7.489841], [8.267381, 3.332431, 7.136128], [6.207791, 0.273855, 6.647841], [8.335201, 5.934895, 6.449788], [6.102274, 2.819065, 5.751239], [8.313818, 1.126839, 5.42055]]}, "relaxed_by_dft_angstrom": {"symbols": ["Ru", "Ru", "Ru", "Ru", "Ru", "Ru", "Ru", "Ru", "Ru", "Ru", "Ru", "Ru", "Ru", "Ru", "Ru", "Ru", "Ru", "Ru", "Ru", "Ru", "Ru", "Ru", "Ru", "Ru", "Ru", "Ru", "Ru", "Ru", "Ru", "Ru", "Ru", "Ru", "Ru", "Ru", "Ru", "Ru", "Ru", "Ru", "Ru", "Ru", "Ru", "Ru", "Ga", "Ru", "Ru", "Ru", "Ru", "Ru", "Ru", "Ru", "Ru", "Ru", "Ru", "Ru", "Ru", "Ru", "Ru", "Ru", "Ru", "Ru", "Ru", "Ru", "Ru", "Ru", "Ru", "Ru", "Ru", "Ru", "Ru", "Ru", "Ru", "Ru", "Ru", "Ru", "Ru", "Ru", "Ru", "Ru", "Ru", "Ru", "Ru", "Ru", "Ru", "Ru", "Ru", "Ru", "Ru", "Ru"], "cell": [[8.5232, 0.0, 0.0], [0.0, 7.153318, 0.0], [1.70464, 0.0, 19.963102]], "positions": [[2.788285, 2.47262, 15.394146], [4.818827, 0.775714, 15.728116], [2.791949, 4.810044, 16.429631], [4.909699, 3.317432, 16.631121], [2.722662, 0.26622, 17.120271], [4.889866, 5.92996, 17.465751], [2.747004, 2.793296, 18.080674], [4.87508, 1.28927, 18.337657], [2.76613, 5.390879, 18.958771], [4.884333, 3.843242, 19.229279], [2.747535, 0.772618, 19.834572], [3.183584, 6.394592, 0.168845], [1.043475, 3.326273, 0.765848], [3.16713, 1.780762, 1.047053], [1.048315, 5.866333, 1.659953], [3.184153, 4.374723, 1.925569], [1.04892, 1.232058, 2.517472], [3.201591, 6.895216, 2.866138], [1.013076, 3.842213, 3.354473], [3.136538, 2.355143, 3.580861], [1.108169, 6.39347, 4.267699], [3.138024, 4.743349, 4.63082], [1.885681, 6.05368, 14.583804], [4.115502, 4.355563, 14.255886], [1.873873, 1.239127, 13.547849], [4.02369, 6.897207, 13.350864], [1.949563, 3.847512, 12.855193], [4.043473, 2.356151, 12.518265], [1.926585, 6.37523, 11.901544], [4.055713, 4.870627, 11.64433], [1.905691, 1.821628, 11.008553], [4.046618, 0.269253, 10.750323], [1.925902, 4.345481, 10.143036], [4.048839, 2.818598, 9.851441], [1.923739, 6.892368, 9.23079], [4.073452, 5.363876, 8.987986], [1.909889, 2.296894, 8.388755], [4.050554, 0.804173, 8.09341], [1.937184, 4.856118, 7.484806], [4.035585, 3.330557, 7.148127], [1.935619, 0.263376, 6.636278], [4.107483, 5.929708, 6.462126], [1.804542, 2.754366, 5.754034], [4.077992, 1.122849, 5.388068], [7.048292, 2.475343, 15.396024], [9.079034, 0.775676, 15.726261], [7.054289, 4.812306, 16.428915], [9.170911, 3.315799, 16.629622], [6.986162, 0.268079, 17.12284], [9.151755, 5.929091, 17.464872], [7.006881, 2.792224, 18.080263], [9.138381, 1.289672, 18.336577], [7.027793, 5.39077, 18.958396], [9.145295, 3.84048, 19.224824], [7.004716, 0.770019, 19.829847], [7.445759, 6.396434, 0.165699], [5.301611, 3.323684, 0.771077], [7.424369, 1.77737, 1.032746], [5.311988, 5.874004, 1.6574], [7.438919, 4.373646, 1.913453], [5.307451, 1.231607, 2.522722], [7.461127, 6.904675, 2.871073], [5.279144, 3.851025, 3.376174], [7.388602, 2.358556, 3.555912], [5.367292, 6.394167, 4.269838], [7.419414, 4.708805, 4.584375], [6.146685, 6.0527, 14.585738], [8.380082, 4.351914, 14.253576], [6.141362, 1.237495, 13.552084], [8.287537, 6.893316, 13.34988], [6.210507, 3.847473, 12.860468], [8.304768, 2.356657, 12.509822], [6.188915, 6.371705, 11.900937], [8.320791, 4.869942, 11.640598], [6.166495, 1.816307, 11.025917], [8.309987, 0.27057, 10.753413], [6.187029, 4.35003, 10.154539], [8.305681, 2.820619, 9.849904], [6.185514, 6.912933, 9.247787], [8.325848, 5.35931, 8.979377], [6.166496, 2.297383, 8.360593], [8.311496, 0.804839, 8.100035], [6.187755, 4.824473, 7.494386], [8.26, 3.337381, 7.147218], [6.200022, 0.274181, 6.652546], [8.345076, 5.921534, 6.45009], [6.106895, 2.836087, 5.750687], [8.279266, 1.113299, 5.416952]]}}, {"cell": "Σ7(21-30) tilt boundary with one Ga", "site": "in place of one Ru, 0.1 Å from site 1, 10 neighbours at 2.46–2.68 Å and the next at 3.53", "energy_from_the_grain_eV": -0.62, "k_mesh": [4, 5, 2], "energy_eV": -516267.6140630485, "stress_GPa": [[-2.1183, -0.0191, -0.206], [-0.0191, -1.3951, -0.2343], [-0.206, -0.2343, 0.6754]], "total_site_moment_bohr_magnetons": 0.0, "start_made_by": "relaxation in the learned potential PET-OMat", "start_angstrom": {"symbols": ["Ru", "Ru", "Ga", "Ru", "Ru", "Ru", "Ru", "Ru", "Ru", "Ru", "Ru", "Ru", "Ru", "Ru", "Ru", "Ru", "Ru", "Ru", "Ru", "Ru", "Ru", "Ru", "Ru", "Ru", "Ru", "Ru", "Ru", "Ru", "Ru", "Ru", "Ru", "Ru", "Ru", "Ru", "Ru", "Ru", "Ru", "Ru", "Ru", "Ru", "Ru", "Ru", "Ru", "Ru", "Ru", "Ru", "Ru", "Ru", "Ru", "Ru", "Ru", "Ru", "Ru", "Ru", "Ru", "Ru", "Ru", "Ru", "Ru", "Ru", "Ru", "Ru", "Ru", "Ru", "Ru", "Ru", "Ru", "Ru", "Ru", "Ru", "Ru", "Ru", "Ru", "Ru", "Ru", "Ru", "Ru", "Ru", "Ru", "Ru", "Ru", "Ru", "Ru", "Ru", "Ru", "Ru", "Ru", "Ru"], "cell": [[8.5232, 0.0, 0.0], [0.0, 7.153318, 0.0], [1.70464, 0.0, 19.963102]], "positions": [[2.787068, 2.498766, 15.334446], [4.822772, 0.790371, 15.728811], [2.827387, 4.83598, 16.509605], [4.95252, 3.319392, 16.627888], [2.728772, 0.300869, 17.083517], [4.937583, 5.932758, 17.448882], [2.76623, 2.772769, 18.091543], [4.894736, 1.295792, 18.336042], [2.776123, 5.389821, 18.994888], [4.906957, 3.846435, 19.213557], [2.763162, 0.774785, 19.813417], [3.20443, 6.397828, 0.158897], [1.063224, 3.330883, 0.75701], [3.182794, 1.780779, 1.033993], [1.07209, 5.880797, 1.643711], [3.203837, 4.37465, 1.914881], [1.059147, 1.239331, 2.528864], [3.224698, 6.901411, 2.870087], [1.038658, 3.852483, 3.363757], [3.153776, 2.356605, 3.568595], [1.131457, 6.395378, 4.268864], [3.159748, 4.696227, 4.602569], [1.840597, 6.071702, 14.632016], [4.103603, 4.348581, 14.277477], [1.871008, 1.215917, 13.558965], [4.001421, 6.878098, 13.368671], [1.932942, 3.840372, 12.874294], [4.022734, 2.350506, 12.519791], [1.905758, 6.361261, 11.913369], [4.035168, 4.859387, 11.647405], [1.88426, 1.810259, 11.031186], [4.025315, 0.263594, 10.765716], [1.904339, 4.345143, 10.151814], [4.023884, 2.81754, 9.854381], [1.903166, 6.900697, 9.254185], [4.042847, 5.35297, 8.983857], [1.892654, 2.298325, 8.360604], [4.023093, 0.795993, 8.102517], [1.906956, 4.814928, 7.49053], [4.001013, 3.321273, 7.145915], [1.926054, 0.272607, 6.651361], [4.069132, 5.931826, 6.447431], [1.834859, 2.817366, 5.746582], [4.065954, 1.11896, 5.414687], [7.061598, 2.474279, 15.379515], [9.053555, 0.775898, 15.732598], [7.067779, 4.809448, 16.420379], [9.186244, 3.329727, 16.605286], [6.993669, 0.276445, 17.119853], [9.159844, 5.936639, 17.425949], [7.032261, 2.79647, 18.07293], [9.148957, 1.29775, 18.331143], [7.050202, 5.39262, 18.9541], [9.163123, 3.845276, 19.214732], [7.027509, 0.774955, 19.828745], [7.457977, 6.402746, 0.160977], [5.323065, 3.330682, 0.760726], [7.444024, 1.783883, 1.032962], [5.333753, 5.879543, 1.653994], [7.462668, 4.374401, 1.91318], [5.32085, 1.240823, 2.530604], [7.487987, 6.901304, 2.869454], [5.300502, 3.85092, 3.364058], [7.419097, 2.357501, 3.568292], [5.392037, 6.395713, 4.269207], [7.422017, 4.697189, 4.602363], [6.128564, 6.05507, 14.593984], [8.349732, 4.361659, 14.240416], [6.119244, 1.232796, 13.550276], [8.26328, 6.89566, 13.350402], [6.185724, 3.844839, 12.857007], [8.284592, 2.349637, 12.525807], [6.167055, 6.365934, 11.906371], [8.299032, 4.860237, 11.642586], [6.146279, 1.811951, 11.022891], [8.288922, 0.262172, 10.758257], [6.164121, 4.345702, 10.150822], [8.287531, 2.817466, 9.854717], [6.162723, 6.900838, 9.251168], [8.304706, 5.354342, 8.981074], [6.154111, 2.298798, 8.359704], [8.285673, 0.795853, 8.101439], [6.167811, 4.814841, 7.487471], [8.262603, 3.321205, 7.145796], [6.187484, 0.272426, 6.650684], [8.331831, 5.931262, 6.447579], [6.09703, 2.817041, 5.745563], [8.328222, 1.117993, 5.414002]]}, "relaxed_by_dft_angstrom": {"symbols": ["Ru", "Ru", "Ga", "Ru", "Ru", "Ru", "Ru", "Ru", "Ru", "Ru", "Ru", "Ru", "Ru", "Ru", "Ru", "Ru", "Ru", "Ru", "Ru", "Ru", "Ru", "Ru", "Ru", "Ru", "Ru", "Ru", "Ru", "Ru", "Ru", "Ru", "Ru", "Ru", "Ru", "Ru", "Ru", "Ru", "Ru", "Ru", "Ru", "Ru", "Ru", "Ru", "Ru", "Ru", "Ru", "Ru", "Ru", "Ru", "Ru", "Ru", "Ru", "Ru", "Ru", "Ru", "Ru", "Ru", "Ru", "Ru", "Ru", "Ru", "Ru", "Ru", "Ru", "Ru", "Ru", "Ru", "Ru", "Ru", "Ru", "Ru", "Ru", "Ru", "Ru", "Ru", "Ru", "Ru", "Ru", "Ru", "Ru", "Ru", "Ru", "Ru", "Ru", "Ru", "Ru", "Ru", "Ru", "Ru"], "cell": [[8.5232, 0.0, 0.0], [0.0, 7.153318, 0.0], [1.70464, 0.0, 19.963102]], "positions": [[2.770682, 2.510596, 15.345803], [4.821244, 0.794307, 15.723945], [2.833145, 4.83575, 16.537244], [4.940109, 3.335586, 16.62638], [2.726738, 0.299743, 17.096357], [4.934884, 5.940902, 17.452799], [2.759777, 2.775791, 18.09083], [4.887622, 1.302262, 18.328435], [2.770225, 5.391198, 19.004413], [4.901871, 3.847943, 19.216894], [2.75908, 0.780877, 19.810753], [3.197906, 6.404464, 0.160786], [1.05916, 3.340404, 0.753475], [3.176438, 1.785969, 1.034386], [1.067839, 5.882811, 1.643014], [3.20052, 4.379894, 1.911814], [1.0542, 1.243758, 2.536979], [3.221291, 6.902658, 2.871265], [1.037952, 3.852671, 3.364638], [3.157397, 2.360368, 3.567153], [1.129269, 6.396596, 4.267121], [3.159286, 4.699288, 4.59902], [1.862137, 6.06755, 14.643285], [4.103711, 4.334027, 14.279811], [1.883435, 1.207199, 13.56615], [4.006174, 6.865236, 13.369091], [1.935412, 3.835923, 12.866035], [4.030523, 2.341122, 12.509998], [1.910904, 6.352491, 11.906975], [4.040863, 4.851099, 11.642407], [1.886704, 1.800971, 11.031587], [4.032351, 0.256079, 10.763899], [1.911091, 4.338881, 10.15373], [4.027122, 2.809887, 9.850086], [1.906239, 6.89733, 9.255373], [4.046585, 5.347804, 8.985061], [1.894687, 2.289932, 8.359891], [4.026475, 0.789832, 8.103247], [1.908674, 4.809096, 7.488746], [4.004183, 3.315239, 7.146632], [1.92683, 0.266717, 6.651849], [4.07474, 5.926439, 6.447813], [1.836401, 2.81579, 5.746311], [4.061011, 1.117266, 5.41802], [7.046279, 2.480084, 15.381235], [9.06707, 0.787995, 15.729076], [7.065592, 4.830951, 16.41315], [9.168338, 3.35254, 16.608517], [6.991978, 0.285699, 17.110744], [9.148089, 5.944488, 17.431856], [7.027124, 2.807349, 18.074446], [9.148311, 1.306005, 18.32142], [7.045255, 5.396065, 18.957692], [9.15172, 3.845901, 19.218726], [7.022934, 0.782588, 19.823649], [7.452196, 6.408437, 0.167386], [5.318554, 3.331804, 0.758615], [7.441361, 1.788839, 1.031523], [5.328398, 5.882819, 1.655324], [7.459345, 4.381712, 1.912186], [5.31669, 1.244793, 2.52578], [7.484618, 6.901956, 2.869769], [5.29896, 3.855196, 3.364166], [7.414721, 2.359761, 3.565927], [5.389164, 6.39995, 4.266138], [7.422987, 4.698506, 4.597735], [6.133436, 6.055103, 14.583111], [8.361882, 4.363428, 14.235671], [6.119845, 1.231885, 13.546113], [8.274508, 6.883449, 13.35619], [6.184391, 3.842887, 12.863051], [8.293662, 2.343491, 12.529071], [6.173814, 6.359173, 11.901419], [8.305877, 4.853319, 11.64038], [6.150151, 1.805117, 11.021075], [8.293864, 0.254822, 10.758755], [6.170945, 4.340535, 10.149431], [8.290512, 2.809812, 9.852312], [6.166752, 6.89511, 9.250248], [8.309454, 5.35028, 8.98095], [6.157832, 2.292706, 8.358236], [8.288989, 0.790091, 8.101607], [6.169762, 4.809006, 7.490526], [8.266055, 3.317257, 7.148137], [6.187416, 0.270396, 6.6496], [8.332751, 5.927003, 6.447359], [6.097421, 2.81736, 5.745453], [8.327019, 1.117937, 5.412387]]}}, {"cell": "Σ7(21-30) tilt boundary with one Ga", "site": "in place of one Ru, 0.2 Å from site 3, 9 neighbours at 2.44–2.73 Å and the next at 3.24", "energy_from_the_grain_eV": -0.185, "k_mesh": [4, 5, 2], "energy_eV": -516267.1764716745, "stress_GPa": [[-2.2906, 0.197, -0.0935], [0.197, -1.4127, 0.2067], [-0.0935, 0.2067, -0.3659]], "total_site_moment_bohr_magnetons": 0.0, "start_made_by": "relaxation in the learned potential PET-OMat", "start_angstrom": {"symbols": ["Ru", "Ru", "Ru", "Ru", "Ru", "Ru", "Ru", "Ru", "Ru", "Ru", "Ru", "Ru", "Ru", "Ru", "Ru", "Ru", "Ru", "Ru", "Ru", "Ru", "Ru", "Ru", "Ru", "Ru", "Ru", "Ru", "Ru", "Ru", "Ru", "Ru", "Ru", "Ru", "Ru", "Ru", "Ru", "Ru", "Ru", "Ru", "Ru", "Ru", "Ru", "Ru", "Ru", "Ru", "Ru", "Ru", "Ru", "Ru", "Ru", "Ru", "Ru", "Ru", "Ru", "Ru", "Ru", "Ru", "Ru", "Ru", "Ru", "Ru", "Ru", "Ru", "Ru", "Ru", "Ru", "Ga", "Ru", "Ru", "Ru", "Ru", "Ru", "Ru", "Ru", "Ru", "Ru", "Ru", "Ru", "Ru", "Ru", "Ru", "Ru", "Ru", "Ru", "Ru", "Ru", "Ru", "Ru", "Ru"], "cell": [[8.5232, 0.0, 0.0], [0.0, 7.153318, 0.0], [1.70464, 0.0, 19.963102]], "positions": [[2.789567, 2.478378, 15.391815], [4.818237, 0.78388, 15.725112], [2.798988, 4.81801, 16.429194], [4.912937, 3.32531, 16.629786], [2.72593, 0.27781, 17.121355], [4.894836, 5.939495, 17.462517], [2.749327, 2.803596, 18.076943], [4.879944, 1.301159, 18.335906], [2.770914, 5.401451, 18.957101], [4.889939, 3.854633, 19.224414], [2.754815, 0.782259, 19.827728], [3.187577, 6.406686, 0.168441], [1.05349, 3.338562, 0.769432], [3.169193, 1.79335, 1.035118], [1.061501, 5.891388, 1.657611], [3.186722, 4.386444, 1.919424], [1.056003, 1.256724, 2.531521], [3.216976, 6.914734, 2.877176], [1.037455, 3.862303, 3.373846], [3.148992, 2.366403, 3.582208], [1.127887, 6.398529, 4.25712], [3.147586, 4.706172, 4.606123], [1.872327, 6.044804, 14.591834], [4.111231, 4.349208, 14.253055], [1.875916, 1.225911, 13.553881], [4.014905, 6.886194, 13.354111], [1.941919, 3.833922, 12.863838], [4.036798, 2.34306, 12.520223], [1.917913, 6.359312, 11.90583], [4.049406, 4.854918, 11.646493], [1.898499, 1.800898, 11.02541], [4.039213, 0.253622, 10.758557], [1.917115, 4.333189, 10.154125], [4.038918, 2.808699, 9.855739], [1.911889, 6.887508, 9.252584], [4.051907, 5.34462, 8.988346], [1.909407, 2.281018, 8.363793], [4.034159, 0.784843, 8.10753], [1.921648, 4.797014, 7.491234], [4.022275, 3.311886, 7.140688], [1.932282, 0.250212, 6.650257], [4.082306, 5.925127, 6.454894], [1.8429, 2.803813, 5.759191], [4.057698, 1.129357, 5.436176], [7.051046, 2.478064, 15.391459], [9.081136, 0.784609, 15.725138], [7.059761, 4.817344, 16.42828], [9.175245, 3.326424, 16.628832], [6.987137, 0.27759, 17.119427], [9.156386, 5.939565, 17.457912], [7.011072, 2.803437, 18.075586], [9.141899, 1.30247, 18.335181], [7.030074, 5.402141, 18.955117], [9.153599, 3.854891, 19.230418], [7.009967, 0.78404, 19.825952], [7.447759, 6.409867, 0.160154], [5.306261, 3.339794, 0.763708], [7.43101, 1.7914, 1.031411], [5.316044, 5.885572, 1.659817], [7.450456, 4.382491, 1.872509], [5.297826, 1.261432, 2.518998], [7.471012, 6.96645, 2.833106], [5.268472, 3.865815, 3.354213], [7.403935, 2.350868, 3.580299], [5.358073, 6.414279, 4.26108], [7.389783, 4.81111, 4.510912], [6.133774, 6.0458, 14.591818], [8.372399, 4.34969, 14.253139], [6.136499, 1.226541, 13.553219], [8.276524, 6.885892, 13.353574], [6.20432, 3.834183, 12.862846], [8.298595, 2.34236, 12.521727], [6.179953, 6.359237, 11.906279], [8.311927, 4.854923, 11.645435], [6.160416, 1.802112, 11.024578], [8.300357, 0.254461, 10.759064], [6.177067, 4.336432, 10.15454], [8.300367, 2.803192, 9.852951], [6.176488, 6.886786, 9.250876], [8.318552, 5.337547, 8.986613], [6.164887, 2.283607, 8.363818], [8.295666, 0.77219, 8.09852], [6.178211, 4.796467, 7.509875], [8.281311, 3.311137, 7.18448], [6.186651, 0.273539, 6.653722], [8.329594, 5.916892, 6.45667], [6.16177, 2.772329, 5.719823], [8.346174, 1.111976, 5.424872]]}, "relaxed_by_dft_angstrom": {"symbols": ["Ru", "Ru", "Ru", "Ru", "Ru", "Ru", "Ru", "Ru", "Ru", "Ru", "Ru", "Ru", "Ru", "Ru", "Ru", "Ru", "Ru", "Ru", "Ru", "Ru", "Ru", "Ru", "Ru", "Ru", "Ru", "Ru", "Ru", "Ru", "Ru", "Ru", "Ru", "Ru", "Ru", "Ru", "Ru", "Ru", "Ru", "Ru", "Ru", "Ru", "Ru", "Ru", "Ru", "Ru", "Ru", "Ru", "Ru", "Ru", "Ru", "Ru", "Ru", "Ru", "Ru", "Ru", "Ru", "Ru", "Ru", "Ru", "Ru", "Ru", "Ru", "Ru", "Ru", "Ru", "Ru", "Ga", "Ru", "Ru", "Ru", "Ru", "Ru", "Ru", "Ru", "Ru", "Ru", "Ru", "Ru", "Ru", "Ru", "Ru", "Ru", "Ru", "Ru", "Ru", "Ru", "Ru", "Ru", "Ru"], "cell": [[8.5232, 0.0, 0.0], [0.0, 7.153318, 0.0], [1.70464, 0.0, 19.963102]], "positions": [[2.786763, 2.477564, 15.394198], [4.818637, 0.78316, 15.724978], [2.805052, 4.818125, 16.430385], [4.913367, 3.323537, 16.625317], [2.728031, 0.278888, 17.123102], [4.896917, 5.939594, 17.462466], [2.752058, 2.802845, 18.077727], [4.883361, 1.30164, 18.333888], [2.774753, 5.402257, 18.956223], [4.895401, 3.85303, 19.223467], [2.762326, 0.779189, 19.826925], [3.194195, 6.404193, 0.165271], [1.057652, 3.338015, 0.763522], [3.172092, 1.792485, 1.038278], [1.074435, 5.888928, 1.653326], [3.191366, 4.384024, 1.906508], [1.059273, 1.251744, 2.539452], [3.22685, 6.914701, 2.885658], [1.067826, 3.85076, 3.366008], [3.170349, 2.364298, 3.584992], [1.132229, 6.388671, 4.260729], [3.161067, 4.703351, 4.607432], [1.869116, 6.040979, 14.592929], [4.10951, 4.348307, 14.252256], [1.875732, 1.221767, 13.554517], [4.013258, 6.88231, 13.355404], [1.937556, 3.834732, 12.866701], [4.031766, 2.344926, 12.521489], [1.913346, 6.358658, 11.905165], [4.044591, 4.855478, 11.646963], [1.889088, 1.800717, 11.029168], [4.03551, 0.256209, 10.760687], [1.911022, 4.332123, 10.15389], [4.031395, 2.808791, 9.858043], [1.906096, 6.885627, 9.256667], [4.042762, 5.344534, 8.994419], [1.902099, 2.283052, 8.367298], [4.023643, 0.785823, 8.109421], [1.90673, 4.795475, 7.493853], [4.015795, 3.319067, 7.143169], [1.921584, 0.244215, 6.653478], [4.083684, 5.915857, 6.464245], [1.841102, 2.802124, 5.759078], [4.034918, 1.121119, 5.455265], [7.050467, 2.477254, 15.390689], [9.083256, 0.787261, 15.724389], [7.060277, 4.817302, 16.428712], [9.1756, 3.326265, 16.625561], [6.989596, 0.278434, 17.117909], [9.158425, 5.940351, 17.448612], [7.012806, 2.802048, 18.075314], [9.14479, 1.304898, 18.336038], [7.036263, 5.401678, 18.951957], [9.158555, 3.856236, 19.227234], [7.013301, 0.783179, 19.821944], [7.454277, 6.408427, 0.157644], [5.313822, 3.338988, 0.760578], [7.439006, 1.796798, 1.026846], [5.316739, 5.879856, 1.654483], [7.457076, 4.37935, 1.866761], [5.314299, 1.257333, 2.509734], [7.469659, 6.959068, 2.81593], [5.275368, 3.872009, 3.360944], [7.399248, 2.35039, 3.584197], [5.370213, 6.418343, 4.269187], [7.430812, 4.815285, 4.465729], [6.134597, 6.044814, 14.590646], [8.371076, 4.351259, 14.252379], [6.129738, 1.22514, 13.552634], [8.274738, 6.886913, 13.353412], [6.20153, 3.834819, 12.868525], [8.294356, 2.342611, 12.531338], [6.177027, 6.359565, 11.906609], [8.305011, 4.8566, 11.645623], [6.154169, 1.802977, 11.027317], [8.296258, 0.255375, 10.759322], [6.169638, 4.33651, 10.153669], [8.295203, 2.80365, 9.853259], [6.165945, 6.88817, 9.251648], [8.31046, 5.340851, 8.985025], [6.15598, 2.284991, 8.363], [8.286039, 0.777256, 8.096633], [6.167997, 4.79744, 7.535113], [8.27735, 3.30612, 7.20886], [6.176359, 0.278745, 6.650836], [8.312737, 5.921538, 6.448101], [6.160658, 2.808306, 5.711388], [8.343876, 1.12607, 5.425945]]}}, {"cell": "clean (11-22) twin boundary", "k_mesh": [5, 5, 2], "energy_eV": -471251.61963105586, "stress_GPa": [[1.8758, 0.0, -0.0], [0.0, 1.0378, 0.0626], [-0.0, 0.0626, -0.0302]], "total_site_moment_bohr_magnetons": 0.0, "start_made_by": "relaxation in the learned potential PET-OMat", "start_angstrom": {"symbols": ["Ru", "Ru", "Ru", "Ru", "Ru", "Ru", "Ru", "Ru", "Ru", "Ru", "Ru", "Ru", "Ru", "Ru", "Ru", "Ru", "Ru", "Ru", "Ru", "Ru", "Ru", "Ru", "Ru", "Ru", "Ru", "Ru", "Ru", "Ru", "Ru", "Ru", "Ru", "Ru", "Ru", "Ru", "Ru", "Ru", "Ru", "Ru", "Ru", "Ru", "Ru", "Ru", "Ru", "Ru", "Ru", "Ru", "Ru", "Ru", "Ru", "Ru", "Ru", "Ru", "Ru", "Ru", "Ru", "Ru", "Ru", "Ru", "Ru", "Ru", "Ru", "Ru", "Ru", "Ru", "Ru", "Ru", "Ru", "Ru", "Ru", "Ru", "Ru", "Ru", "Ru", "Ru", "Ru", "Ru", "Ru", "Ru", "Ru", "Ru"], "cell": [[4.682946, 5.046903, -0.0], [-4.682946, 5.046903, -0.0], [0.0, -1.429956, 23.09771]], "positions": [[1.936356, 5.600171, 18.012226], [-1.932537, 3.076719, 18.012226], [-0.398132, -0.16113, 19.093845], [0.40195, 2.362321, 19.093845], [1.94678, 4.169196, 20.263036], [-1.942961, 1.645745, 20.263036], [-0.384989, 3.447389, 21.38852], [0.388808, 0.923937, 21.38852], [-2.73082, 2.715819, 22.542495], [2.734638, 5.239271, 22.542495], [-0.389347, 8.474634, 0.574299], [0.393165, 5.951182, 0.574299], [1.956483, 2.696162, 1.728274], [-1.952665, 5.219613, 1.728274], [-0.394693, 7.021257, 2.853759], [-4.284434, 4.497806, 2.853759], [-2.739604, 6.30468, 4.02295], [2.743423, 3.781229, 4.02295], [-0.405117, 5.590282, 5.104569], [0.408935, 8.113734, 5.104569], [-0.401537, 6.307587, 16.762403], [0.405355, 3.784136, 16.762403], [1.936608, 5.595296, 15.511534], [2.750156, 3.071845, 15.511534], [-0.398147, 4.881123, 14.43096], [0.401965, 2.357672, 14.43096], [1.9464, 4.161735, 13.259635], [-1.942581, 1.638284, 13.259635], [-0.386938, 3.440941, 12.138965], [0.390757, 5.964393, 12.138965], [1.954535, 2.702609, 10.977829], [2.73223, 5.22606, 10.977829], [-0.395073, 1.981815, 9.85716], [0.398891, 4.505266, 9.85716], [1.943326, 6.30933, 8.685835], [2.743438, 3.785878, 8.685835], [-0.404865, 5.595157, 7.605261], [0.408683, 3.071705, 7.605261], [1.939936, 4.882866, 6.354392], [-1.936118, 7.406317, 6.354392], [-2.74659, 5.600171, 18.012226], [2.750408, 3.076719, 18.012226], [-0.398132, 4.885773, 19.093845], [0.40195, 7.409224, 19.093845], [-2.736166, 4.169196, 20.263036], [-1.942961, 6.692647, 20.263036], [4.297956, 3.447389, 21.38852], [0.388808, 5.97084, 21.38852], [1.952126, 2.715819, 22.542495], [-1.948308, 5.239271, 22.542495], [-0.389347, 3.427731, 0.574299], [0.393165, 0.904279, 0.574299], [1.956483, 7.743064, 1.728274], [2.730281, 5.219613, 1.728274], [-0.394693, 1.974354, 2.853759], [0.398511, 4.497806, 2.853759], [1.943341, 6.30468, 4.02295], [-1.939523, 3.781229, 4.02295], [-0.405117, 0.54338, 5.104569], [0.408935, 3.066831, 5.104569], [-0.401537, 1.260684, 16.762403], [-4.277591, 3.784136, 16.762403], [-2.746338, 5.595296, 15.511534], [-1.93279, 3.071845, 15.511534], [-0.398147, -0.16578, 14.43096], [0.401965, 7.404574, 14.43096], [-2.736546, 4.161735, 13.259635], [-1.942581, 6.685187, 13.259635], [-0.386938, 8.487844, 12.138965], [0.390757, 0.91749, 12.138965], [-2.728411, 2.702609, 10.977829], [-1.950716, 5.22606, 10.977829], [-0.395073, 7.028718, 9.85716], [-4.284054, 4.505266, 9.85716], [-2.73962, 6.30933, 8.685835], [-1.939508, 3.785878, 8.685835], [-0.404865, 0.548254, 7.605261], [0.408683, 8.118608, 7.605261], [-2.743009, 4.882866, 6.354392], [-1.936118, 2.359414, 6.354392]]}, "relaxed_by_dft_angstrom": {"symbols": ["Ru", "Ru", "Ru", "Ru", "Ru", "Ru", "Ru", "Ru", "Ru", "Ru", "Ru", "Ru", "Ru", "Ru", "Ru", "Ru", "Ru", "Ru", "Ru", "Ru", "Ru", "Ru", "Ru", "Ru", "Ru", "Ru", "Ru", "Ru", "Ru", "Ru", "Ru", "Ru", "Ru", "Ru", "Ru", "Ru", "Ru", "Ru", "Ru", "Ru", "Ru", "Ru", "Ru", "Ru", "Ru", "Ru", "Ru", "Ru", "Ru", "Ru", "Ru", "Ru", "Ru", "Ru", "Ru", "Ru", "Ru", "Ru", "Ru", "Ru", "Ru", "Ru", "Ru", "Ru", "Ru", "Ru", "Ru", "Ru", "Ru", "Ru", "Ru", "Ru", "Ru", "Ru", "Ru", "Ru", "Ru", "Ru", "Ru", "Ru"], "cell": [[4.682946, 5.046903, 0.0], [-4.682946, 5.046903, 0.0], [0.0, -1.429956, 23.09771]], "positions": [[1.939258, 5.599033, 18.01309], [-1.93544, 3.075581, 18.01309], [-0.406529, -0.155664, 19.085657], [0.410347, 2.367787, 19.085657], [1.948109, 4.169616, 20.267463], [-1.94429, 1.646165, 20.267463], [-0.388038, 3.449269, 21.385978], [0.391856, 0.925818, 21.385978], [-2.73107, 2.711311, 22.546359], [2.734889, 5.234763, 22.546359], [-0.389597, 8.479142, 0.570435], [0.393416, 5.95569, 0.570435], [1.953435, 2.694281, 1.730817], [-1.949617, 5.217732, 1.730817], [-0.393364, 7.020837, 2.849332], [-4.285763, 4.497385, 2.849332], [-2.748002, 6.299214, 4.031138], [2.75182, 3.775763, 4.031138], [-0.402215, 5.59142, 5.103704], [0.406033, 8.114872, 5.103704], [-0.407131, 6.328487, 16.761617], [0.41095, 3.805036, 16.761617], [1.941139, 5.592477, 15.512982], [2.745625, 3.069026, 15.512982], [-0.407214, 4.881771, 14.439165], [0.411032, 2.35832, 14.439165], [1.949992, 4.158378, 13.253565], [-1.946174, 1.634926, 13.253565], [-0.389799, 3.446224, 12.144681], [0.393618, 5.969675, 12.144681], [1.951674, 2.697327, 10.972114], [2.735091, 5.220778, 10.972114], [-0.391481, 1.985172, 9.86323], [0.395299, 4.508624, 9.86323], [1.934259, 6.308682, 8.67763], [2.752505, 3.78523, 8.67763], [-0.400334, 5.597976, 7.603812], [0.404152, 3.074524, 7.603812], [1.934342, 4.861966, 6.355178], [-1.930523, 7.385417, 6.355178], [-2.743688, 5.599033, 18.01309], [2.747506, 3.075581, 18.01309], [-0.406529, 4.891239, 19.085657], [0.410347, 7.41469, 19.085657], [-2.734837, 4.169616, 20.267463], [-1.94429, 6.693068, 20.267463], [4.294908, 3.449269, 21.385978], [0.391856, 5.972721, 21.385978], [1.951876, 2.711311, 22.546359], [-1.948057, 5.234763, 22.546359], [-0.389597, 3.432239, 0.570435], [0.393416, 0.908787, 0.570435], [1.953435, 7.741184, 1.730817], [2.733329, 5.217732, 1.730817], [-0.393364, 1.973934, 2.849332], [0.397183, 4.497385, 2.849332], [1.934944, 6.299214, 4.031138], [-1.931126, 3.775763, 4.031138], [-0.402215, 0.544517, 5.103704], [0.406033, 3.067969, 5.103704], [-0.407131, 1.281584, 16.761617], [-4.271996, 3.805036, 16.761617], [-2.741807, 5.592477, 15.512982], [-1.937321, 3.069026, 15.512982], [-0.407214, -0.165132, 14.439165], [0.411032, 7.405223, 14.439165], [-2.732954, 4.158378, 13.253565], [-1.946174, 6.681829, 13.253565], [-0.389799, 8.493127, 12.144681], [0.393618, 0.922772, 12.144681], [-2.731272, 2.697327, 10.972114], [-1.947855, 5.220778, 10.972114], [-0.391481, 7.032075, 9.86323], [-4.287647, 4.508624, 9.86323], [-2.748687, 6.308682, 8.67763], [-1.930441, 3.78523, 8.67763], [-0.400334, 0.551073, 7.603812], [0.404152, 8.121427, 7.603812], [-2.748604, 4.861966, 6.355178], [-1.930523, 2.338514, 6.355178]]}}, {"cell": "(11-22) twin boundary with one Ga", "site": "in place of one Ru, 0.1 Å from site 3, with like sites only 2.65 Å apart, 12 neighbours at 2.62–2.80 Å and the next at 3.74", "energy_from_the_grain_eV": -0.304, "k_mesh": [5, 5, 2], "energy_eV": -469151.5671408903, "stress_GPa": [[1.4523, -0.0253, 0.0067], [-0.0253, 0.7098, 0.064], [0.0067, 0.064, -0.1115]], "total_site_moment_bohr_magnetons": 0.0, "start_made_by": "relaxation in the learned potential PET-OMat", "start_angstrom": {"symbols": ["Ru", "Ru", "Ru", "Ru", "Ru", "Ru", "Ru", "Ru", "Ru", "Ru", "Ru", "Ru", "Ru", "Ru", "Ru", "Ru", "Ru", "Ru", "Ru", "Ru", "Ru", "Ru", "Ru", "Ru", "Ru", "Ru", "Ru", "Ru", "Ru", "Ru", "Ru", "Ru", "Ru", "Ru", "Ru", "Ru", "Ru", "Ru", "Ru", "Ru", "Ru", "Ru", "Ru", "Ru", "Ru", "Ru", "Ru", "Ru", "Ru", "Ru", "Ru", "Ru", "Ru", "Ru", "Ru", "Ru", "Ru", "Ru", "Ru", "Ru", "Ru", "Ga", "Ru", "Ru", "Ru", "Ru", "Ru", "Ru", "Ru", "Ru", "Ru", "Ru", "Ru", "Ru", "Ru", "Ru", "Ru", "Ru", "Ru", "Ru"], "cell": [[4.682946, 5.046903, 0.0], [-4.682946, 5.046903, 0.0], [0.0, -1.429956, 23.09771]], "positions": [[1.945537, 5.597749, 18.024965], [-1.91041, 3.077517, 18.033357], [-0.405628, -0.141508, 19.092815], [0.415724, 2.3663, 19.080205], [1.950451, 4.17292, 20.27718], [-1.941374, 1.649516, 20.277393], [-0.383713, 3.453791, 21.394229], [0.397455, 0.931219, 21.395525], [-2.726818, 2.717141, 22.555033], [2.737136, 5.239172, 22.554695], [-0.385286, 8.483161, 0.57606], [0.398056, 5.959504, 0.577154], [1.956978, 2.698094, 1.737329], [-1.945938, 5.222245, 1.737079], [-0.38984, 7.024857, 2.854534], [-4.282257, 4.501009, 2.854826], [-2.744606, 6.302968, 4.036204], [2.755345, 3.779556, 4.036588], [-0.397783, 5.595042, 5.108697], [0.409049, 8.118234, 5.108818], [-0.399105, 6.300498, 16.765774], [0.41367, 3.808765, 16.765843], [1.948007, 5.589913, 15.511872], [2.703937, 3.057274, 15.522281], [-0.399478, 4.890443, 14.440045], [0.414832, 2.354847, 14.45402], [1.951636, 4.160051, 13.253534], [-1.944039, 1.636045, 13.25336], [-0.385748, 3.449088, 12.146266], [0.395665, 5.977462, 12.155679], [1.954725, 2.697844, 10.977752], [2.73692, 5.223774, 10.973962], [-0.387991, 1.988611, 9.866177], [0.399317, 4.510403, 9.866466], [1.937528, 6.311155, 8.681629], [2.755712, 3.787515, 8.681705], [-0.396652, 5.600976, 7.60903], [0.407677, 3.077202, 7.607523], [1.938103, 4.864851, 6.359264], [-1.92704, 7.387392, 6.359771], [-2.737345, 5.607254, 18.025712], [2.706938, 3.065021, 18.012851], [-0.398101, 4.901665, 19.094845], [0.425705, 7.405968, 19.11307], [-2.726612, 4.171193, 20.271324], [-1.941188, 6.697864, 20.275744], [4.29616, 3.457214, 21.39546], [0.394351, 5.982469, 21.385092], [1.955458, 2.712941, 22.550136], [-1.944783, 5.238582, 22.551328], [-0.385987, 3.436972, 0.576912], [0.396684, 0.913156, 0.575806], [1.956866, 7.745307, 1.736681], [2.736217, 5.221443, 1.736387], [-0.390007, 1.977407, 2.854993], [0.400447, 4.500622, 2.854847], [1.938288, 6.302792, 4.036465], [-1.927782, 3.77969, 4.036756], [-0.398005, 0.547999, 5.108381], [0.40891, 3.071364, 5.108808], [-0.405474, 1.298933, 16.766318], [-4.245883, 3.73328, 16.76588], [-2.735764, 5.600503, 15.510231], [-1.914516, 3.069103, 15.503663], [-0.405984, -0.153698, 14.442699], [0.425619, 7.394219, 14.421083], [-2.725292, 4.158688, 13.259659], [-1.943775, 6.684522, 13.254144], [-0.388983, 8.499928, 12.144973], [0.398747, 0.926364, 12.14545], [-2.727444, 2.702166, 10.973397], [-1.944919, 5.222794, 10.977273], [-0.387335, 7.034826, 9.867168], [-4.284953, 4.510765, 9.867766], [-2.745431, 6.310973, 8.68117], [-1.926599, 3.788072, 8.681121], [-0.396736, 0.553623, 7.608422], [0.407774, 8.124165, 7.607565], [-2.74492, 4.864886, 6.359817], [-1.927205, 2.34051, 6.35954]]}, "relaxed_by_dft_angstrom": {"symbols": ["Ru", "Ru", "Ru", "Ru", "Ru", "Ru", "Ru", "Ru", "Ru", "Ru", "Ru", "Ru", "Ru", "Ru", "Ru", "Ru", "Ru", "Ru", "Ru", "Ru", "Ru", "Ru", "Ru", "Ru", "Ru", "Ru", "Ru", "Ru", "Ru", "Ru", "Ru", "Ru", "Ru", "Ru", "Ru", "Ru", "Ru", "Ru", "Ru", "Ru", "Ru", "Ru", "Ru", "Ru", "Ru", "Ru", "Ru", "Ru", "Ru", "Ru", "Ru", "Ru", "Ru", "Ru", "Ru", "Ru", "Ru", "Ru", "Ru", "Ru", "Ru", "Ga", "Ru", "Ru", "Ru", "Ru", "Ru", "Ru", "Ru", "Ru", "Ru", "Ru", "Ru", "Ru", "Ru", "Ru", "Ru", "Ru", "Ru", "Ru"], "cell": [[4.682946, 5.046903, 0.0], [-4.682946, 5.046903, 0.0], [0.0, -1.429956, 23.09771]], "positions": [[1.946479, 5.599983, 18.017477], [-1.908697, 3.073252, 18.031205], [-0.403773, -0.139355, 19.092274], [0.416262, 2.361858, 19.067971], [1.950296, 4.171766, 20.273158], [-1.948194, 1.650473, 20.278474], [-0.383321, 3.451556, 21.391745], [0.398106, 0.927078, 21.396654], [-2.726761, 2.721738, 22.554641], [2.73665, 5.239514, 22.551584], [-0.385948, 8.483489, 0.577622], [0.397444, 5.961075, 0.579345], [1.95621, 2.699294, 1.735162], [-1.947816, 5.223209, 1.735773], [-0.390287, 7.02566, 2.854037], [-4.283642, 4.50141, 2.854966], [-2.745856, 6.30056, 4.033704], [2.753305, 3.778717, 4.036198], [-0.399547, 5.59416, 5.111141], [0.408084, 8.118143, 5.109077], [-0.397259, 6.301826, 16.766779], [0.403534, 3.812398, 16.766051], [1.949139, 5.592209, 15.518029], [2.713712, 3.067869, 15.522638], [-0.397357, 4.884001, 14.438811], [0.417687, 2.35226, 14.466495], [1.951837, 4.158899, 13.256805], [-1.948617, 1.636912, 13.251831], [-0.385315, 3.446311, 12.149031], [0.395062, 5.974939, 12.162632], [1.953, 2.695424, 10.981241], [2.735865, 5.22516, 10.976276], [-0.389545, 1.989602, 9.865385], [0.399451, 4.512925, 9.86621], [1.936231, 6.309318, 8.684217], [2.756484, 3.789211, 8.684073], [-0.399425, 5.59979, 7.609593], [0.405859, 3.076998, 7.608756], [1.937834, 4.865516, 6.360015], [-1.929143, 7.389207, 6.359811], [-2.729784, 5.605047, 18.031232], [2.715018, 3.076558, 18.012658], [-0.39602, 4.895282, 19.095795], [0.417578, 7.403398, 19.110564], [-2.7266, 4.165942, 20.268781], [-1.941129, 6.698497, 20.273122], [4.297448, 3.457627, 21.395502], [0.392911, 5.980634, 21.376731], [1.952434, 2.711363, 22.547779], [-1.946417, 5.243736, 22.547759], [-0.387445, 3.43782, 0.578248], [0.396421, 0.909775, 0.573354], [1.955996, 7.743522, 1.73422], [2.736924, 5.22286, 1.735892], [-0.389975, 1.978404, 2.854399], [0.398963, 4.500688, 2.85498], [1.937447, 6.303847, 4.036157], [-1.927582, 3.780874, 4.0371], [-0.400764, 0.548396, 5.108274], [0.409282, 3.070369, 5.108688], [-0.39116, 1.29564, 16.766909], [-4.23985, 3.735575, 16.767463], [-2.727766, 5.596749, 15.503925], [-1.910732, 3.064663, 15.503449], [-0.403786, -0.149291, 14.444008], [0.419302, 7.393105, 14.423697], [-2.725089, 4.153387, 13.261286], [-1.942301, 6.686529, 13.25694], [-0.387646, 8.498949, 12.144251], [0.399136, 0.921859, 12.1429], [-2.727368, 2.708045, 10.973119], [-1.945587, 5.229753, 10.980722], [-0.387625, 7.036323, 9.866305], [-4.285543, 4.509807, 9.870252], [-2.746288, 6.312241, 8.683124], [-1.929271, 3.787764, 8.682934], [-0.397416, 0.552637, 7.606626], [0.407228, 8.123033, 7.608436], [-2.745251, 4.865694, 6.360869], [-1.928827, 2.342688, 6.358236]]}}, {"cell": "(11-22) twin boundary with one Ga", "site": "in place of one Ru, 0.0 Å from site 1, with like sites only 2.50 Å apart, 11 neighbours at 2.54–2.78 Å and the next at 3.66", "energy_from_the_grain_eV": -0.274, "k_mesh": [5, 5, 2], "energy_eV": -469151.53687924944, "stress_GPa": [[1.759, -0.0305, 0.014], [-0.0305, 0.7612, 0.2847], [0.014, 0.2847, -0.2336]], "total_site_moment_bohr_magnetons": 0.0, "start_made_by": "relaxation in the learned potential PET-OMat", "start_angstrom": {"symbols": ["Ru", "Ru", "Ru", "Ru", "Ru", "Ru", "Ru", "Ru", "Ru", "Ru", "Ru", "Ru", "Ru", "Ru", "Ru", "Ru", "Ru", "Ru", "Ru", "Ru", "Ru", "Ru", "Ru", "Ru", "Ru", "Ru", "Ru", "Ru", "Ru", "Ru", "Ru", "Ru", "Ru", "Ru", "Ru", "Ru", "Ru", "Ru", "Ru", "Ru", "Ru", "Ru", "Ru", "Ru", "Ru", "Ru", "Ru", "Ru", "Ru", "Ru", "Ru", "Ru", "Ru", "Ru", "Ru", "Ru", "Ru", "Ru", "Ru", "Ru", "Ru", "Ru", "Ru", "Ru", "Ru", "Ru", "Ru", "Ru", "Ru", "Ru", "Ru", "Ru", "Ru", "Ru", "Ru", "Ru", "Ga", "Ru", "Ru", "Ru"], "cell": [[4.682946, 5.046903, 0.0], [-4.682946, 5.046903, 0.0], [0.0, -1.429956, 23.09771]], "positions": [[1.942211, 5.601042, 18.018758], [-1.931341, 3.077945, 18.018177], [-0.402971, -0.152693, 19.091552], [0.414024, 2.370016, 19.090117], [1.951811, 4.172286, 20.272286], [-1.940684, 1.649427, 20.271979], [-0.384586, 3.453004, 21.389815], [0.395236, 0.929163, 21.391094], [-2.726343, 2.714585, 22.551226], [2.738954, 5.237891, 22.550465], [-0.386027, 8.482657, 0.574322], [0.397221, 5.959491, 0.574044], [1.959557, 2.698341, 1.734994], [-1.945576, 5.221742, 1.735396], [-0.38644, 7.023469, 2.853479], [-4.281063, 4.498082, 2.852323], [-2.744719, 6.299973, 4.038176], [2.757393, 3.77873, 4.033961], [-0.402107, 5.596439, 5.10622], [0.415335, 8.117772, 5.107524], [-0.403689, 6.329721, 16.767136], [0.414219, 3.804823, 16.766331], [1.944521, 5.590947, 15.519038], [2.748327, 3.068737, 15.519118], [-0.405314, 4.882524, 14.445534], [0.412892, 2.358616, 14.445195], [1.953541, 4.157978, 13.25793], [-1.944206, 1.632097, 13.261585], [-0.383976, 3.44086, 12.141741], [0.395723, 5.966582, 12.15035], [1.952801, 2.69297, 10.977598], [2.738828, 5.22143, 10.972934], [-0.403606, 2.006887, 9.899176], [0.402014, 4.508111, 9.868342], [1.920724, 6.322795, 8.699393], [2.752374, 3.767685, 8.686828], [-0.399748, 5.595098, 7.609122], [0.396349, 3.093416, 7.589136], [1.926733, 4.855657, 6.32627], [-1.924673, 7.388461, 6.367963], [-2.740745, 5.601168, 18.018436], [2.7519, 3.078177, 18.018214], [-0.402907, 4.893969, 19.091686], [0.413719, 7.416828, 19.089943], [-2.731568, 4.172306, 20.272256], [-1.940733, 6.695926, 20.272146], [4.298338, 3.452208, 21.390534], [0.395748, 5.976119, 21.390679], [1.955551, 2.714528, 22.551061], [-1.944134, 5.238265, 22.549657], [-0.385765, 3.435263, 0.574903], [0.397371, 0.912792, 0.574512], [1.956005, 7.748387, 1.73428], [2.736613, 5.221561, 1.733772], [-0.385688, 1.97235, 2.856885], [0.402334, 4.499452, 2.850749], [1.943325, 6.299518, 4.041851], [-1.927666, 3.777306, 4.020574], [-0.389589, 0.54396, 5.098219], [0.406098, 3.080278, 5.104108], [-0.403989, 1.282296, 16.768007], [-4.2686, 3.805683, 16.767247], [-2.738083, 5.593305, 15.517915], [-1.933855, 3.068781, 15.518167], [-0.403833, -0.165596, 14.444045], [0.414323, 7.403472, 14.447059], [-2.729442, 4.157482, 13.261768], [-1.943229, 6.682529, 13.254778], [-0.389832, 8.490889, 12.157026], [0.397033, 0.916755, 12.155752], [-2.726975, 2.694695, 10.981268], [-1.945109, 5.218214, 10.98179], [-0.392449, 7.031386, 9.852787], [-4.28664, 4.486296, 9.881618], [-2.713559, 6.313925, 8.690519], [-1.927052, 3.791222, 8.679831], [-0.385942, 0.571933, 7.628593], [0.425386, 8.108328, 7.615852], [-2.744499, 4.878581, 6.348079], [-1.928677, 2.348848, 6.350369]]}, "relaxed_by_dft_angstrom": {"symbols": ["Ru", "Ru", "Ru", "Ru", "Ru", "Ru", "Ru", "Ru", "Ru", "Ru", "Ru", "Ru", "Ru", "Ru", "Ru", "Ru", "Ru", "Ru", "Ru", "Ru", "Ru", "Ru", "Ru", "Ru", "Ru", "Ru", "Ru", "Ru", "Ru", "Ru", "Ru", "Ru", "Ru", "Ru", "Ru", "Ru", "Ru", "Ru", "Ru", "Ru", "Ru", "Ru", "Ru", "Ru", "Ru", "Ru", "Ru", "Ru", "Ru", "Ru", "Ru", "Ru", "Ru", "Ru", "Ru", "Ru", "Ru", "Ru", "Ru", "Ru", "Ru", "Ru", "Ru", "Ru", "Ru", "Ru", "Ru", "Ru", "Ru", "Ru", "Ru", "Ru", "Ru", "Ru", "Ru", "Ru", "Ga", "Ru", "Ru", "Ru"], "cell": [[4.682946, 5.046903, 0.0], [-4.682946, 5.046903, 0.0], [0.0, -1.429956, 23.09771]], "positions": [[1.944197, 5.601049, 18.016133], [-1.931132, 3.07922, 18.019198], [-0.402785, -0.152427, 19.090692], [0.415288, 2.371617, 19.091043], [1.953765, 4.173824, 20.272101], [-1.942242, 1.650872, 20.270554], [-0.383872, 3.455371, 21.388011], [0.39609, 0.931636, 21.390825], [-2.726442, 2.718296, 22.551642], [2.738679, 5.240652, 22.550926], [-0.383911, 8.486317, 0.571941], [0.397434, 5.962833, 0.574435], [1.959799, 2.702495, 1.732816], [-1.943804, 5.227276, 1.733135], [-0.389037, 7.030468, 2.851348], [-4.281416, 4.503277, 2.855158], [-2.737995, 6.311291, 4.03761], [2.757583, 3.783725, 4.027392], [-0.399822, 5.59419, 5.104888], [0.416536, 8.119824, 5.109219], [-0.402996, 6.327962, 16.767062], [0.412613, 3.804434, 16.768572], [1.944804, 5.58747, 15.519129], [2.748872, 3.065216, 15.517419], [-0.404891, 4.875624, 14.448291], [0.412762, 2.354951, 14.445544], [1.952506, 4.150019, 13.260502], [-1.942899, 1.624232, 13.263925], [-0.382846, 3.438869, 12.129942], [0.394849, 5.959954, 12.149067], [1.951877, 2.686945, 10.982469], [2.735951, 5.224596, 10.9779], [-0.406913, 1.994275, 9.895761], [0.403495, 4.501039, 9.865199], [1.927957, 6.316564, 8.706053], [2.751369, 3.752847, 8.697408], [-0.396173, 5.582978, 7.601558], [0.392631, 3.084205, 7.576275], [1.945545, 4.868942, 6.334968], [-1.913056, 7.395753, 6.371483], [-2.740151, 5.600932, 18.01653], [2.751523, 3.078092, 18.016994], [-0.402691, 4.89309, 19.093181], [0.413875, 7.416424, 19.089809], [-2.730834, 4.175043, 20.272605], [-1.941291, 6.697094, 20.271314], [4.299545, 3.454601, 21.390186], [0.397134, 5.977849, 21.391218], [1.95492, 2.717327, 22.550762], [-1.943014, 5.240552, 22.548661], [-0.386056, 3.435523, 0.571195], [0.397097, 0.917101, 0.576806], [1.956166, 7.758002, 1.737457], [2.737081, 5.222514, 1.73373], [-0.385451, 1.975564, 2.859006], [0.401927, 4.505485, 2.84944], [1.940146, 6.306861, 4.042314], [-1.926638, 3.782299, 4.021479], [-0.39917, 0.551596, 5.091666], [0.404056, 3.091751, 5.105263], [-0.402609, 1.281128, 16.768843], [-4.269098, 3.802545, 16.770277], [-2.739058, 5.589287, 15.517022], [-1.934355, 3.066671, 15.51757], [-0.404934, -0.162634, 14.442213], [0.413634, 7.401904, 14.449477], [-2.730058, 4.154111, 13.262407], [-1.943949, 6.683536, 13.252874], [-0.390032, 8.483021, 12.16008], [0.397998, 0.908531, 12.158519], [-2.726221, 2.685355, 10.990205], [-1.946897, 5.213536, 10.982932], [-0.391889, 7.028662, 9.845308], [-4.290225, 4.481471, 9.879495], [-2.71231, 6.317129, 8.697908], [-1.933744, 3.798348, 8.676665], [-0.391686, 0.551993, 7.626979], [0.429657, 8.091882, 7.624202], [-2.759045, 4.892149, 6.342428], [-1.938814, 2.36914, 6.35095]]}}, {"cell": "(11-22) twin boundary with one Ga", "site": "in place of one Ru, 0.0 Å from site 2, with like sites only 2.65 Å apart, 12 neighbours at 2.64–2.74 Å and the next at 3.73", "energy_from_the_grain_eV": -0.117, "k_mesh": [5, 5, 2], "energy_eV": -469151.37918356166, "stress_GPa": [[1.7756, 0.0313, -0.0285], [0.0313, 0.7815, 0.2759], [-0.0285, 0.2759, -0.4276]], "total_site_moment_bohr_magnetons": 0.0, "start_made_by": "relaxation in the learned potential PET-OMat", "start_angstrom": {"symbols": ["Ru", "Ru", "Ru", "Ru", "Ru", "Ru", "Ru", "Ru", "Ru", "Ru", "Ru", "Ru", "Ru", "Ru", "Ru", "Ru", "Ru", "Ru", "Ru", "Ru", "Ru", "Ru", "Ru", "Ru", "Ru", "Ru", "Ru", "Ru", "Ru", "Ru", "Ru", "Ru", "Ru", "Ru", "Ru", "Ru", "Ru", "Ru", "Ru", "Ru", "Ru", "Ru", "Ru", "Ru", "Ru", "Ru", "Ru", "Ru", "Ru", "Ru", "Ru", "Ru", "Ru", "Ru", "Ru", "Ru", "Ru", "Ru", "Ru", "Ru", "Ru", "Ru", "Ru", "Ru", "Ga", "Ru", "Ru", "Ru", "Ru", "Ru", "Ru", "Ru", "Ru", "Ru", "Ru", "Ru", "Ru", "Ru", "Ru", "Ru"], "cell": [[4.682946, 5.046903, 0.0], [-4.682946, 5.046903, 0.0], [0.0, -1.429956, 23.09771]], "positions": [[1.953216, 5.597469, 18.019501], [-1.928258, 3.083371, 18.024528], [-0.405721, -0.155077, 19.100567], [0.410134, 2.365284, 19.093264], [1.951432, 4.167976, 20.273385], [-1.940868, 1.649703, 20.275203], [-0.383472, 3.450706, 21.394037], [0.395555, 0.926188, 21.394595], [-2.726839, 2.712192, 22.553122], [2.739124, 5.235464, 22.552354], [-0.385247, 8.480457, 0.577059], [0.397455, 5.956259, 0.577031], [1.957247, 2.696215, 1.736418], [-1.945787, 5.219536, 1.736334], [-0.389672, 7.022651, 2.854722], [-4.281724, 4.498966, 2.853978], [-2.744408, 6.301591, 4.035505], [2.755479, 3.778418, 4.035248], [-0.3974, 5.594001, 5.106744], [0.409746, 8.117186, 5.107741], [-0.40883, 6.326723, 16.742682], [0.409344, 3.800122, 16.77294], [1.915186, 5.608503, 15.541942], [2.734019, 3.036083, 15.513909], [-0.402507, 4.887123, 14.44034], [0.42425, 2.385559, 14.429549], [1.943819, 4.14992, 13.236208], [-1.949633, 1.653087, 13.243196], [-0.390054, 3.449711, 12.16268], [0.397289, 5.973985, 12.145222], [1.956975, 2.704748, 10.967868], [2.737755, 5.223424, 10.977065], [-0.390614, 1.991032, 9.857838], [0.396845, 4.514246, 9.865915], [1.938555, 6.313215, 8.680061], [2.755707, 3.79107, 8.677172], [-0.396701, 5.601872, 7.60649], [0.408363, 3.07966, 7.60468], [1.938307, 4.865614, 6.357341], [-1.926152, 7.387338, 6.35892], [-2.748581, 5.600458, 18.025397], [2.765159, 3.076604, 18.011631], [-0.400144, 4.890681, 19.101258], [0.415513, 7.417344, 19.088647], [-2.729971, 4.172445, 20.276065], [-1.938673, 6.693407, 20.271901], [4.299094, 3.448011, 21.395748], [0.397138, 5.972419, 21.395536], [1.956198, 2.712298, 22.551949], [-1.943979, 5.236854, 22.553336], [-0.385806, 3.43304, 0.577392], [0.397698, 0.909967, 0.577066], [1.957424, 7.742796, 1.736503], [2.737283, 5.219196, 1.736373], [-0.389404, 1.975747, 2.854355], [0.401107, 4.499336, 2.853678], [1.938772, 6.301725, 4.035138], [-1.927187, 3.778292, 4.035523], [-0.397706, 0.547078, 5.10639], [0.40916, 3.070527, 5.107529], [-0.401882, 1.285026, 16.806186], [-4.251248, 3.775851, 16.807052], [-2.712429, 5.579204, 15.530112], [-1.925808, 3.065444, 15.506613], [-0.404356, -0.15711, 14.46669], [0.404935, 7.390986, 14.459743], [-2.71115, 4.161926, 13.25153], [-1.947256, 6.67754, 13.253523], [-0.400122, 8.485232, 12.123524], [0.394979, 0.947131, 12.130084], [-2.729638, 2.702937, 10.96876], [-1.944464, 5.224756, 10.968566], [-0.386173, 7.04382, 9.872224], [-4.282478, 4.516409, 9.860032], [-2.744543, 6.312788, 8.675304], [-1.9262, 3.786836, 8.682269], [-0.396158, 0.555248, 7.605954], [0.407497, 8.124917, 7.605753], [-2.744279, 4.864884, 6.357727], [-1.927331, 2.340519, 6.357151]]}, "relaxed_by_dft_angstrom": {"symbols": ["Ru", "Ru", "Ru", "Ru", "Ru", "Ru", "Ru", "Ru", "Ru", "Ru", "Ru", "Ru", "Ru", "Ru", "Ru", "Ru", "Ru", "Ru", "Ru", "Ru", "Ru", "Ru", "Ru", "Ru", "Ru", "Ru", "Ru", "Ru", "Ru", "Ru", "Ru", "Ru", "Ru", "Ru", "Ru", "Ru", "Ru", "Ru", "Ru", "Ru", "Ru", "Ru", "Ru", "Ru", "Ru", "Ru", "Ru", "Ru", "Ru", "Ru", "Ru", "Ru", "Ru", "Ru", "Ru", "Ru", "Ru", "Ru", "Ru", "Ru", "Ru", "Ru", "Ru", "Ru", "Ga", "Ru", "Ru", "Ru", "Ru", "Ru", "Ru", "Ru", "Ru", "Ru", "Ru", "Ru", "Ru", "Ru", "Ru", "Ru"], "cell": [[4.682946, 5.046903, 0.0], [-4.682946, 5.046903, 0.0], [0.0, -1.429956, 23.09771]], "positions": [[1.956139, 5.594127, 18.025401], [-1.929146, 3.077172, 18.027556], [-0.404786, -0.161404, 19.095415], [0.406828, 2.360673, 19.081349], [1.949866, 4.159736, 20.273198], [-1.942131, 1.6445, 20.280842], [-0.382494, 3.449792, 21.391995], [0.397269, 0.922723, 21.39076], [-2.727458, 2.708603, 22.552026], [2.738957, 5.234436, 22.552468], [-0.384961, 8.478601, 0.575614], [0.39792, 5.955257, 0.576579], [1.956905, 2.69497, 1.736696], [-1.945753, 5.217802, 1.736384], [-0.388628, 7.023016, 2.856468], [-4.282235, 4.49957, 2.853094], [-2.743955, 6.301364, 4.035583], [2.755497, 3.7778, 4.032734], [-0.397234, 5.595574, 5.107839], [0.410062, 8.119561, 5.108347], [-0.40802, 6.324802, 16.743974], [0.417256, 3.797718, 16.769704], [1.91958, 5.618845, 15.545741], [2.738716, 3.034026, 15.510297], [-0.403165, 4.884265, 14.443604], [0.416745, 2.383223, 14.424328], [1.950581, 4.162046, 13.245965], [-1.939362, 1.661373, 13.240588], [-0.384132, 3.443503, 12.165635], [0.398097, 5.974736, 12.141763], [1.9549, 2.71581, 10.966455], [2.738628, 5.218928, 10.978316], [-0.393151, 1.996206, 9.855766], [0.395772, 4.520257, 9.866234], [1.937489, 6.319617, 8.681723], [2.754839, 3.798484, 8.674843], [-0.400902, 5.605076, 7.608159], [0.40805, 3.081735, 7.603064], [1.939116, 4.866709, 6.355852], [-1.926678, 7.388901, 6.360391], [-2.744214, 5.593, 18.022367], [2.761101, 3.066446, 18.019676], [-0.400634, 4.889569, 19.106874], [0.417049, 7.416684, 19.086818], [-2.727109, 4.166997, 20.278627], [-1.938786, 6.686738, 20.273745], [4.299288, 3.448985, 21.396578], [0.397912, 5.968257, 21.395684], [1.957051, 2.710146, 22.551795], [-1.943952, 5.235196, 22.554864], [-0.385377, 3.431789, 0.577696], [0.397783, 0.908319, 0.576664], [1.956775, 7.742226, 1.737007], [2.73689, 5.217293, 1.737314], [-0.388745, 1.975871, 2.853816], [0.400524, 4.498839, 2.853817], [1.938374, 6.300977, 4.03568], [-1.926718, 3.778497, 4.035424], [-0.399897, 0.546586, 5.105076], [0.408144, 3.070794, 5.107971], [-0.394355, 1.280996, 16.791301], [-4.269716, 3.775867, 16.804189], [-2.727507, 5.587885, 15.526181], [-1.932291, 3.074947, 15.51636], [-0.394338, -0.159241, 14.45692], [0.405629, 7.389494, 14.466154], [-2.718884, 4.168486, 13.252196], [-1.94829, 6.677301, 13.254814], [-0.391447, 8.488223, 12.125513], [0.391818, 0.949889, 12.124141], [-2.729312, 2.708135, 10.966493], [-1.94336, 5.228266, 10.972699], [-0.386121, 7.041599, 9.880933], [-4.282961, 4.5217, 9.85611], [-2.745079, 6.315273, 8.675472], [-1.924629, 3.782053, 8.687591], [-0.394925, 0.552695, 7.604696], [0.404637, 8.126628, 7.603009], [-2.743622, 4.867264, 6.359823], [-1.928819, 2.343361, 6.358728]]}}, {"cell": "clean Σ7(0001) twist boundary", "k_mesh": [5, 5, 1], "energy_eV": -494812.4085025816, "stress_GPa": [[0.6578, 0.0154, 0.0758], [0.0154, 0.58, 0.4806], [0.0758, 0.4806, -0.583]], "total_site_moment_bohr_magnetons": 0.0, "start_made_by": "relaxation in the learned potential PET-OMat", "start_angstrom": {"symbols": ["Ru", "Ru", "Ru", "Ru", "Ru", "Ru", "Ru", "Ru", "Ru", "Ru", "Ru", "Ru", "Ru", "Ru", "Ru", "Ru", "Ru", "Ru", "Ru", "Ru", "Ru", "Ru", "Ru", "Ru", "Ru", "Ru", "Ru", "Ru", "Ru", "Ru", "Ru", "Ru", "Ru", "Ru", "Ru", "Ru", "Ru", "Ru", "Ru", "Ru", "Ru", "Ru", "Ru", "Ru", "Ru", "Ru", "Ru", "Ru", "Ru", "Ru", "Ru", "Ru", "Ru", "Ru", "Ru", "Ru", "Ru", "Ru", "Ru", "Ru", "Ru", "Ru", "Ru", "Ru", "Ru", "Ru", "Ru", "Ru", "Ru", "Ru", "Ru", "Ru", "Ru", "Ru", "Ru", "Ru", "Ru", "Ru", "Ru", "Ru", "Ru", "Ru", "Ru", "Ru"], "cell": [[6.75925, 2.341473, 0.0], [1.35185, 7.024419, 0.0], [0.225308, 2.809767, 25.827049]], "positions": [[0.902868, 3.211576, 22.634739], [6.273424, 4.771866, 20.570507], [2.272997, 5.568204, 22.641307], [0.995891, 4.755861, 20.528429], [3.634771, 7.895809, 22.659712], [2.262351, 7.191777, 20.583], [4.953037, 10.230827, 22.644286], [3.587868, 9.466134, 20.482817], [4.951775, 5.563034, 22.679891], [3.578474, 4.743721, 20.551294], [6.321469, 7.865378, 22.657082], [4.992962, 7.099325, 20.512741], [7.659033, 10.244788, 22.645814], [6.302421, 9.418321, 20.603267], [0.686711, 0.401295, 1.081702], [7.665914, 11.79725, 24.779835], [2.037118, 2.747386, 1.080806], [0.915997, 4.772589, 24.774962], [3.38613, 5.085299, 1.077103], [2.259016, 7.119687, 24.779676], [4.741876, 7.427949, 1.081066], [3.609691, 9.457248, 24.762253], [4.742724, 2.742212, 1.099537], [3.611227, 4.769961, 24.778631], [6.094287, 5.078427, 1.082655], [4.96678, 7.113478, 24.78574], [7.437415, 7.425723, 1.085965], [6.316775, 9.451075, 24.780367], [2.073836, 7.429092, 5.292091], [7.447708, 8.988986, 3.225661], [2.058842, 2.777042, 5.256673], [0.695641, 1.953935, 3.215358], [3.355308, 5.101786, 5.345286], [2.030174, 4.332796, 3.208727], [4.771797, 7.448068, 5.310386], [3.399852, 6.637977, 3.18046], [4.764372, 2.740607, 5.386003], [3.401707, 1.964692, 3.215275], [6.095573, 5.000514, 5.281654], [4.718445, 4.304192, 3.206577], [7.356886, 7.44464, 5.325313], [6.078654, 6.628881, 3.219114], [1.527866, 5.028132, 16.110754], [6.664718, 7.181141, 18.223745], [4.035603, 4.066397, 16.116173], [2.498455, 3.848061, 18.25843], [7.931295, 10.066205, 16.132493], [6.378504, 9.893301, 18.171444], [3.668701, 6.715937, 16.137154], [2.118374, 6.446765, 18.192878], [6.184978, 5.710265, 16.138042], [4.672639, 5.524188, 18.300774], [3.288831, 9.412189, 16.096887], [0.430285, 2.116533, 18.216664], [5.777623, 8.407314, 16.131516], [4.251338, 8.155354, 18.227038], [1.547048, 5.052375, 11.862162], [6.749485, 7.171768, 13.999498], [4.0543, 4.053639, 11.860983], [2.508498, 3.827598, 13.985798], [7.913766, 10.072383, 11.869683], [6.371462, 9.851587, 13.999765], [3.662779, 6.722991, 11.852136], [2.12053, 6.497933, 13.99763], [6.176185, 5.726581, 11.863688], [4.634583, 5.501326, 14.008517], [1.924368, 2.37216, 11.861516], [0.383234, 2.151433, 13.992624], [5.788143, 8.395804, 11.874574], [4.242523, 8.169536, 14.001038], [1.635983, 5.043784, 7.643166], [6.769664, 7.19568, 9.746989], [4.04586, 4.058929, 7.639888], [2.518893, 3.815795, 9.731402], [7.87046, 10.105978, 7.635613], [5.010824, 2.811502, 9.765272], [3.630803, 6.701983, 7.554616], [2.112703, 6.516207, 9.725546], [6.170389, 5.782035, 7.66414], [4.627182, 5.50647, 9.725727], [1.912656, 2.330351, 7.690208], [0.361871, 2.15711, 9.729363], [5.796156, 8.373907, 7.608014], [4.259148, 8.157594, 9.742872]]}, "relaxed_by_dft_angstrom": {"symbols": ["Ru", "Ru", "Ru", "Ru", "Ru", "Ru", "Ru", "Ru", "Ru", "Ru", "Ru", "Ru", "Ru", "Ru", "Ru", "Ru", "Ru", "Ru", "Ru", "Ru", "Ru", "Ru", "Ru", "Ru", "Ru", "Ru", "Ru", "Ru", "Ru", "Ru", "Ru", "Ru", "Ru", "Ru", "Ru", "Ru", "Ru", "Ru", "Ru", "Ru", "Ru", "Ru", "Ru", "Ru", "Ru", "Ru", "Ru", "Ru", "Ru", "Ru", "Ru", "Ru", "Ru", "Ru", "Ru", "Ru", "Ru", "Ru", "Ru", "Ru", "Ru", "Ru", "Ru", "Ru", "Ru", "Ru", "Ru", "Ru", "Ru", "Ru", "Ru", "Ru", "Ru", "Ru", "Ru", "Ru", "Ru", "Ru", "Ru", "Ru", "Ru", "Ru", "Ru", "Ru"], "cell": [[6.75925, 2.341473, 0.0], [1.35185, 7.024419, 0.0], [0.225308, 2.809767, 25.827049]], "positions": [[0.908792, 3.205476, 22.630252], [6.289533, 4.764894, 20.567296], [2.272858, 5.557547, 22.635755], [0.986373, 4.737231, 20.539075], [3.629604, 7.889319, 22.662644], [2.272736, 7.161603, 20.574546], [4.957556, 10.221301, 22.638516], [3.597254, 9.46409, 20.501941], [4.958827, 5.553173, 22.67764], [3.583399, 4.739599, 20.54551], [6.322589, 7.866634, 22.65319], [4.987436, 7.086538, 20.51908], [7.662405, 10.235023, 22.640287], [6.300674, 9.409823, 20.586335], [0.688528, 0.401273, 1.095444], [7.66629, 11.79822, 24.766783], [2.039298, 2.750667, 1.087625], [0.918363, 4.769259, 24.771678], [3.388663, 5.08893, 1.098839], [2.262864, 7.117142, 24.771539], [4.740085, 7.43395, 1.097937], [3.609862, 9.453592, 24.751876], [4.745325, 2.746498, 1.110454], [3.615456, 4.765013, 24.762643], [6.093595, 5.081548, 1.091955], [4.967098, 7.110065, 24.763826], [7.437149, 7.429977, 1.088748], [6.317033, 9.448626, 24.774463], [2.062757, 7.436791, 5.297872], [7.445714, 8.995305, 3.231039], [2.064392, 2.788939, 5.275507], [0.695929, 1.963811, 3.220875], [3.366294, 5.114991, 5.339251], [2.032436, 4.332841, 3.21257], [4.76922, 7.453279, 5.315918], [3.395908, 6.647746, 3.182224], [4.759841, 2.743291, 5.36512], [3.399234, 1.97564, 3.221279], [6.088373, 5.031912, 5.288662], [4.727035, 4.310366, 3.203161], [7.369325, 7.462649, 5.316503], [6.082201, 6.64078, 3.224191], [1.530126, 5.043136, 16.115482], [6.673588, 7.184978, 18.225622], [4.039669, 4.070057, 16.118487], [2.489797, 3.851593, 18.252466], [7.925754, 10.073951, 16.134712], [6.375124, 9.906801, 18.189666], [3.66809, 6.725406, 16.140739], [2.125283, 6.468551, 18.201953], [6.18271, 5.722132, 16.143165], [4.661313, 5.544233, 18.273199], [3.285354, 9.416169, 16.100107], [0.416734, 2.141605, 18.21412], [5.780229, 8.416187, 16.133762], [4.257736, 8.169572, 18.232619], [1.549224, 5.049625, 11.85374], [6.744457, 7.173854, 14.006943], [4.054473, 4.050647, 11.844917], [2.507241, 3.82872, 14.003605], [7.910844, 10.067573, 11.860994], [6.368734, 9.854477, 14.011397], [3.661501, 6.720672, 11.840802], [2.120823, 6.497823, 14.005657], [6.172593, 5.725614, 11.855891], [4.633011, 5.502563, 14.019895], [1.923936, 2.368489, 11.849815], [0.383732, 2.155296, 13.99988], [5.786143, 8.393932, 11.855855], [4.23963, 8.171379, 14.016644], [1.622238, 5.03875, 7.640122], [6.764555, 7.179211, 9.741753], [4.036976, 4.044691, 7.632622], [2.513121, 3.805672, 9.728886], [7.878681, 10.081303, 7.640669], [5.010843, 2.807336, 9.762901], [3.637635, 6.68282, 7.584277], [2.112224, 6.502581, 9.719521], [6.159208, 5.759993, 7.656279], [4.624528, 5.495915, 9.721134], [1.912095, 2.314523, 7.671173], [0.364678, 2.149043, 9.725783], [5.803502, 8.370088, 7.613211], [4.252063, 8.153317, 9.739669]]}}, {"cell": "Σ7(0001) twist boundary with one Ga", "site": "in place of one Ru, 0.1 Å from site 8, 12 neighbours at 2.48–3.19 Å and the next at 3.62", "energy_from_the_grain_eV": -0.689, "k_mesh": [5, 5, 1], "energy_eV": -492712.74133276916, "stress_GPa": [[0.4816, 0.0206, -0.0347], [0.0206, 0.3715, 0.2921], [-0.0347, 0.2921, -0.7507]], "total_site_moment_bohr_magnetons": 0.0, "start_made_by": "relaxation in the learned potential PET-OMat", "start_angstrom": {"symbols": ["Ru", "Ru", "Ru", "Ru", "Ru", "Ru", "Ru", "Ru", "Ru", "Ru", "Ru", "Ru", "Ru", "Ru", "Ru", "Ru", "Ru", "Ru", "Ru", "Ru", "Ru", "Ru", "Ru", "Ru", "Ru", "Ru", "Ru", "Ru", "Ru", "Ru", "Ru", "Ru", "Ru", "Ru", "Ru", "Ru", "Ru", "Ru", "Ga", "Ru", "Ru", "Ru", "Ru", "Ru", "Ru", "Ru", "Ru", "Ru", "Ru", "Ru", "Ru", "Ru", "Ru", "Ru", "Ru", "Ru", "Ru", "Ru", "Ru", "Ru", "Ru", "Ru", "Ru", "Ru", "Ru", "Ru", "Ru", "Ru", "Ru", "Ru", "Ru", "Ru", "Ru", "Ru", "Ru", "Ru", "Ru", "Ru", "Ru", "Ru", "Ru", "Ru", "Ru", "Ru"], "cell": [[6.75925, 2.341473, 0.0], [1.35185, 7.024419, 0.0], [0.225308, 2.809767, 25.827049]], "positions": [[0.88058, 3.232649, 22.635338], [6.267393, 4.792663, 20.569054], [2.242191, 5.588404, 22.641786], [0.95413, 4.76559, 20.552082], [3.596497, 7.916285, 22.661627], [2.233486, 7.19898, 20.574382], [4.92323, 10.253925, 22.644556], [3.567185, 9.478235, 20.498453], [4.927566, 5.579437, 22.68082], [3.553323, 4.776343, 20.547583], [6.292489, 7.895913, 22.651136], [4.961867, 7.108981, 20.528336], [7.628775, 10.265667, 22.645618], [6.259752, 9.441833, 20.59271], [0.659023, 0.426299, 1.096044], [7.635974, 11.830481, 24.77167], [2.005995, 2.778051, 1.085008], [0.884484, 4.798734, 24.774924], [3.348933, 5.117232, 1.099618], [2.227936, 7.145445, 24.776568], [4.703576, 7.466116, 1.095096], [3.579649, 9.480324, 24.757693], [4.712386, 2.771687, 1.102543], [3.582943, 4.795045, 24.764942], [6.063614, 5.111731, 1.105737], [4.936856, 7.140789, 24.765866], [7.406938, 7.467026, 1.088082], [6.284087, 9.475898, 24.776934], [2.035868, 7.412065, 5.327459], [7.416027, 9.032768, 3.241236], [2.067051, 2.810401, 5.297094], [0.66476, 1.986906, 3.206982], [3.282833, 5.147038, 5.362258], [1.988848, 4.352593, 3.208675], [4.723377, 7.508325, 5.343556], [3.369475, 6.667286, 3.187736], [4.674332, 2.718022, 5.348066], [3.360815, 2.006279, 3.221836], [6.011282, 5.052785, 5.30658], [4.689846, 4.341422, 3.165734], [7.364483, 7.496855, 5.336409], [6.050242, 6.688211, 3.191595], [1.566999, 5.01913, 16.127383], [6.706803, 7.156797, 18.224021], [4.08052, 4.044396, 16.128285], [2.531668, 3.830459, 18.249845], [7.968389, 10.047707, 16.141303], [6.417298, 9.877239, 18.193017], [3.706406, 6.702423, 16.146174], [2.17437, 6.435226, 18.217033], [6.219499, 5.693431, 16.146552], [4.691786, 5.517791, 18.284879], [3.318554, 9.39112, 16.105845], [0.449924, 2.115134, 18.231585], [5.817775, 8.390403, 16.137812], [4.29286, 8.158403, 18.230728], [1.588504, 5.023605, 11.858082], [6.783777, 7.147855, 14.013851], [4.092667, 4.027005, 11.852771], [2.545829, 3.803645, 14.012888], [7.950165, 10.042033, 11.868907], [6.40786, 9.828679, 14.018834], [3.699941, 6.693658, 11.848798], [2.159423, 6.47093, 14.01326], [6.211721, 5.69823, 11.865222], [4.67037, 5.476975, 14.028447], [1.962831, 2.342938, 11.85779], [0.422002, 2.129416, 14.00684], [5.826656, 8.368389, 11.864682], [4.277627, 8.146808, 14.022741], [1.653477, 5.012605, 7.654209], [6.799213, 7.149161, 9.756525], [4.072554, 4.025922, 7.628131], [2.554932, 3.779241, 9.735556], [7.913046, 10.057276, 7.659581], [5.045764, 2.78326, 9.776207], [3.680299, 6.65031, 7.618778], [2.14934, 6.477416, 9.724196], [6.217962, 5.737968, 7.663596], [4.666609, 5.468628, 9.728319], [1.955276, 2.278254, 7.680215], [0.407355, 2.123285, 9.735181], [5.85736, 8.358796, 7.620102], [4.295639, 8.128608, 9.754408]]}, "relaxed_by_dft_angstrom": {"symbols": ["Ru", "Ru", "Ru", "Ru", "Ru", "Ru", "Ru", "Ru", "Ru", "Ru", "Ru", "Ru", "Ru", "Ru", "Ru", "Ru", "Ru", "Ru", "Ru", "Ru", "Ru", "Ru", "Ru", "Ru", "Ru", "Ru", "Ru", "Ru", "Ru", "Ru", "Ru", "Ru", "Ru", "Ru", "Ru", "Ru", "Ru", "Ru", "Ga", "Ru", "Ru", "Ru", "Ru", "Ru", "Ru", "Ru", "Ru", "Ru", "Ru", "Ru", "Ru", "Ru", "Ru", "Ru", "Ru", "Ru", "Ru", "Ru", "Ru", "Ru", "Ru", "Ru", "Ru", "Ru", "Ru", "Ru", "Ru", "Ru", "Ru", "Ru", "Ru", "Ru", "Ru", "Ru", "Ru", "Ru", "Ru", "Ru", "Ru", "Ru", "Ru", "Ru", "Ru", "Ru"], "cell": [[6.75925, 2.341473, 0.0], [1.35185, 7.024419, 0.0], [0.225308, 2.809767, 25.827049]], "positions": [[0.882201, 3.227028, 22.633858], [6.268338, 4.785966, 20.571486], [2.243715, 5.580773, 22.637139], [0.967021, 4.755214, 20.540708], [3.600245, 7.911345, 22.660141], [2.241922, 7.186833, 20.579019], [4.929369, 10.245712, 22.641154], [3.564084, 9.476497, 20.505014], [4.931374, 5.576489, 22.680346], [3.561036, 4.768289, 20.55587], [6.294746, 7.889497, 22.665899], [4.966127, 7.102925, 20.520581], [7.630005, 10.259453, 22.641965], [6.265532, 9.426237, 20.586037], [0.663606, 0.419162, 1.095761], [7.638205, 11.822681, 24.780915], [2.008134, 2.772918, 1.079629], [0.887605, 4.79128, 24.774172], [3.343781, 5.107529, 1.095484], [2.229402, 7.142713, 24.779278], [4.700459, 7.457596, 1.09434], [3.580059, 9.473819, 24.765245], [4.71088, 2.75839, 1.103784], [3.584278, 4.788736, 24.765403], [6.067946, 5.102923, 1.108392], [4.936562, 7.134972, 24.768336], [7.412206, 7.456828, 1.089448], [6.286871, 9.470882, 24.776393], [2.034121, 7.393897, 5.322216], [7.415492, 9.018997, 3.239626], [2.057974, 2.784201, 5.2919], [0.663632, 1.9759, 3.209276], [3.283106, 5.132377, 5.360037], [1.992933, 4.340678, 3.218869], [4.727658, 7.491229, 5.347389], [3.371154, 6.656925, 3.192112], [4.681305, 2.70182, 5.367135], [3.3625, 1.990547, 3.220068], [6.010576, 5.022711, 5.298181], [4.68765, 4.332031, 3.170114], [7.378278, 7.478753, 5.335253], [6.052025, 6.669674, 3.187678], [1.564545, 5.023193, 16.124886], [6.700513, 7.164268, 18.230704], [4.075646, 4.050201, 16.128296], [2.521575, 3.83829, 18.260151], [7.962693, 10.055038, 16.139978], [6.415046, 9.893301, 18.200033], [3.706037, 6.707245, 16.146467], [2.167327, 6.447864, 18.204804], [6.217277, 5.701794, 16.14839], [4.688058, 5.520986, 18.28318], [3.318545, 9.397996, 16.106375], [0.450826, 2.120796, 18.225331], [5.815664, 8.398219, 16.14012], [4.28571, 8.157802, 18.232172], [1.586151, 5.033216, 11.861357], [6.781677, 7.153669, 14.014992], [4.09283, 4.037492, 11.853342], [2.5451, 3.810506, 14.010534], [7.949066, 10.056733, 11.870501], [6.406301, 9.835086, 14.016569], [3.70099, 6.702078, 11.847343], [2.157816, 6.476835, 14.009947], [6.210045, 5.70845, 11.864538], [4.669651, 5.483691, 14.028042], [1.96112, 2.35186, 11.858573], [0.421181, 2.137927, 14.00633], [5.826823, 8.376488, 11.865563], [4.275011, 8.153383, 14.021124], [1.657132, 5.033798, 7.656351], [6.803978, 7.161774, 9.752917], [4.070345, 4.037341, 7.628153], [2.558258, 3.79293, 9.738149], [7.913755, 10.07734, 7.653749], [5.045657, 2.793488, 9.769073], [3.664189, 6.670222, 7.610173], [2.145807, 6.49494, 9.725628], [6.212063, 5.758323, 7.662726], [4.662453, 5.481449, 9.726358], [1.957196, 2.305425, 7.680308], [0.404513, 2.13836, 9.729636], [5.855178, 8.369316, 7.62174], [4.293279, 8.139736, 9.751744]]}}, {"cell": "Σ7(0001) twist boundary with one Ga", "site": "in place of one Ru, 0.1 Å from site 6, 10 neighbours at 2.48–2.81 Å and the next at 3.07", "energy_from_the_grain_eV": -0.685, "k_mesh": [5, 5, 1], "energy_eV": -492712.73699133156, "stress_GPa": [[0.3783, -0.0395, 0.3707], [-0.0395, 0.462, 0.2958], [0.3707, 0.2958, -0.758]], "total_site_moment_bohr_magnetons": 0.0, "start_made_by": "relaxation in the learned potential PET-OMat", "start_angstrom": {"symbols": ["Ru", "Ga", "Ru", "Ru", "Ru", "Ru", "Ru", "Ru", "Ru", "Ru", "Ru", "Ru", "Ru", "Ru", "Ru", "Ru", "Ru", "Ru", "Ru", "Ru", "Ru", "Ru", "Ru", "Ru", "Ru", "Ru", "Ru", "Ru", "Ru", "Ru", "Ru", "Ru", "Ru", "Ru", "Ru", "Ru", "Ru", "Ru", "Ru", "Ru", "Ru", "Ru", "Ru", "Ru", "Ru", "Ru", "Ru", "Ru", "Ru", "Ru", "Ru", "Ru", "Ru", "Ru", "Ru", "Ru", "Ru", "Ru", "Ru", "Ru", "Ru", "Ru", "Ru", "Ru", "Ru", "Ru", "Ru", "Ru", "Ru", "Ru", "Ru", "Ru", "Ru", "Ru", "Ru", "Ru", "Ru", "Ru", "Ru", "Ru", "Ru", "Ru", "Ru", "Ru"], "cell": [[6.75925, 2.341473, 0.0], [1.35185, 7.024419, 0.0], [0.225308, 2.809767, 25.827049]], "positions": [[1.060934, 3.162227, 22.676215], [6.375253, 4.755998, 20.573341], [2.409056, 5.49831, 22.645293], [1.106928, 4.741905, 20.511148], [3.757362, 7.846664, 22.685612], [2.438741, 7.043065, 20.572915], [5.115263, 10.167089, 22.632107], [3.765049, 9.432822, 20.530467], [5.095944, 5.505884, 22.70254], [3.662804, 4.684919, 20.522804], [6.453108, 7.808177, 22.673886], [5.083924, 7.098207, 20.51162], [7.811049, 10.162536, 22.673506], [6.437835, 9.327789, 20.565058], [0.823916, 0.3462, 1.104658], [7.806329, 11.742293, 24.763657], [2.182564, 2.695666, 1.100213], [1.057978, 4.718626, 24.785924], [3.526572, 5.036543, 1.108952], [2.405409, 7.058574, 24.789072], [4.8822, 7.378708, 1.098297], [3.757854, 9.40364, 24.76939], [4.883971, 2.693763, 1.118867], [3.754429, 4.709343, 24.771999], [6.234743, 5.024155, 1.101979], [5.101633, 7.059274, 24.777656], [7.577621, 7.375857, 1.094115], [6.456118, 9.390499, 24.785694], [2.160757, 7.388483, 5.317747], [7.575775, 8.945933, 3.233155], [2.234321, 2.734936, 5.290352], [0.842141, 1.909326, 3.230965], [3.503116, 5.071937, 5.313036], [2.171886, 4.272398, 3.230402], [4.893637, 7.364838, 5.346408], [3.531139, 6.607126, 3.188646], [4.88273, 2.717195, 5.386995], [3.541223, 1.906922, 3.223014], [6.24651, 4.966321, 5.316201], [4.87443, 4.258695, 3.22597], [7.528563, 7.399223, 5.279328], [6.2141, 6.583224, 3.222008], [1.405285, 5.096503, 16.104372], [6.572361, 7.232601, 18.242201], [3.904961, 4.123321, 16.106956], [2.378024, 3.890137, 18.262082], [7.773925, 10.132841, 16.140265], [6.213866, 9.960769, 18.206703], [3.52759, 6.775509, 16.143177], [1.947672, 6.543221, 18.190647], [6.052758, 5.784051, 16.147095], [4.529168, 5.628735, 18.223237], [3.159109, 9.467981, 16.10943], [0.301428, 2.200432, 18.198816], [5.652653, 8.467483, 16.144349], [4.130468, 8.190138, 18.255488], [1.415558, 5.10318, 11.85845], [6.611547, 7.228232, 14.012126], [3.920778, 4.100834, 11.852308], [2.373923, 3.879414, 14.005878], [7.780478, 10.120464, 11.86867], [6.234351, 9.906305, 14.015058], [3.533125, 6.774473, 11.843958], [1.985953, 6.555081, 14.008865], [6.039644, 5.781973, 11.858802], [4.502107, 5.557925, 14.016715], [1.790767, 2.422748, 11.854782], [0.251727, 2.209191, 14.005199], [5.652849, 8.447068, 11.853467], [4.108136, 8.223427, 14.026583], [1.480642, 5.105305, 7.673258], [6.632393, 7.228104, 9.731338], [3.908512, 4.056428, 7.646926], [2.380199, 3.85412, 9.734536], [7.777376, 10.126652, 7.621134], [4.893709, 2.866374, 9.771595], [3.547483, 6.741338, 7.585641], [1.988291, 6.563411, 9.737308], [5.999557, 5.840209, 7.636761], [4.491894, 5.538435, 9.725963], [1.759927, 2.372171, 7.669418], [0.224333, 2.201843, 9.738571], [5.662204, 8.426569, 7.647694], [4.109536, 8.211025, 9.734998]]}, "relaxed_by_dft_angstrom": {"symbols": ["Ru", "Ga", "Ru", "Ru", "Ru", "Ru", "Ru", "Ru", "Ru", "Ru", "Ru", "Ru", "Ru", "Ru", "Ru", "Ru", "Ru", "Ru", "Ru", "Ru", "Ru", "Ru", "Ru", "Ru", "Ru", "Ru", "Ru", "Ru", "Ru", "Ru", "Ru", "Ru", "Ru", "Ru", "Ru", "Ru", "Ru", "Ru", "Ru", "Ru", "Ru", "Ru", "Ru", "Ru", "Ru", "Ru", "Ru", "Ru", "Ru", "Ru", "Ru", "Ru", "Ru", "Ru", "Ru", "Ru", "Ru", "Ru", "Ru", "Ru", "Ru", "Ru", "Ru", "Ru", "Ru", "Ru", "Ru", "Ru", "Ru", "Ru", "Ru", "Ru", "Ru", "Ru", "Ru", "Ru", "Ru", "Ru", "Ru", "Ru", "Ru", "Ru", "Ru", "Ru"], "cell": [[6.75925, 2.341473, 0.0], [1.35185, 7.024419, 0.0], [0.225308, 2.809767, 25.827049]], "positions": [[1.043786, 3.165057, 22.681422], [6.355115, 4.758331, 20.573689], [2.394215, 5.508979, 22.647198], [1.101815, 4.742074, 20.509493], [3.747206, 7.849554, 22.672234], [2.403355, 7.059451, 20.575576], [5.095948, 10.176268, 22.637391], [3.760276, 9.421452, 20.515308], [5.084361, 5.512215, 22.702414], [3.643854, 4.690728, 20.53387], [6.441586, 7.808983, 22.673933], [5.068276, 7.10502, 20.509127], [7.794725, 10.176595, 22.673426], [6.408644, 9.337129, 20.572555], [0.819224, 0.350212, 1.10825], [7.79919, 11.745641, 24.762836], [2.176707, 2.697204, 1.101952], [1.048091, 4.728245, 24.781284], [3.526083, 5.03976, 1.098436], [2.400485, 7.065121, 24.796594], [4.87901, 7.377845, 1.090637], [3.751262, 9.408349, 24.769149], [4.878352, 2.69816, 1.11878], [3.739983, 4.715107, 24.776404], [6.230806, 5.025124, 1.093927], [5.087365, 7.067312, 24.781255], [7.571453, 7.376687, 1.096066], [6.447993, 9.393297, 24.782007], [2.177294, 7.392778, 5.325849], [7.579279, 8.946083, 3.224472], [2.235648, 2.730282, 5.284101], [0.842116, 1.909857, 3.233127], [3.513688, 5.063215, 5.318982], [2.173182, 4.276404, 3.234634], [4.892672, 7.36883, 5.33255], [3.533609, 6.603497, 3.188502], [4.896378, 2.720138, 5.387033], [3.540903, 1.908576, 3.221748], [6.247701, 4.961513, 5.311133], [4.873017, 4.258919, 3.2315], [7.524798, 7.397644, 5.298184], [6.217107, 6.581353, 3.223955], [1.415949, 5.086114, 16.10484], [6.574143, 7.234237, 18.235253], [3.913732, 4.1143, 16.113481], [2.399592, 3.890056, 18.263884], [7.792238, 10.125771, 16.141725], [6.236444, 9.943825, 18.204581], [3.544812, 6.767112, 16.139705], [1.969497, 6.531702, 18.188682], [6.064502, 5.775775, 16.148718], [4.544405, 5.609554, 18.249486], [3.169239, 9.464924, 16.112763], [0.317548, 2.185478, 18.208161], [5.66429, 8.465097, 16.144739], [4.149835, 8.184646, 18.240902], [1.416974, 5.103089, 11.858435], [6.622621, 7.222109, 14.012829], [3.924795, 4.098842, 11.853443], [2.384201, 3.876122, 14.000041], [7.78618, 10.120023, 11.865182], [6.246253, 9.904133, 14.013358], [3.538266, 6.771787, 11.847398], [1.992966, 6.551587, 14.01065], [6.042772, 5.77879, 11.860426], [4.513514, 5.552346, 14.019793], [1.791663, 2.421662, 11.855834], [0.262242, 2.204601, 14.002833], [5.65512, 8.445833, 11.855505], [4.118986, 8.219608, 14.021111], [1.476966, 5.104854, 7.66235], [6.635365, 7.230674, 9.731578], [3.911793, 4.065297, 7.644067], [2.378628, 3.856909, 9.734112], [7.76191, 10.135914, 7.622828], [4.889403, 2.865542, 9.770808], [3.544397, 6.756709, 7.587572], [1.98804, 6.562457, 9.737403], [6.0013, 5.838142, 7.647987], [4.492328, 5.54045, 9.725376], [1.756112, 2.369917, 7.66705], [0.227637, 2.202772, 9.7345], [5.657671, 8.423467, 7.639076], [4.110297, 8.210103, 9.732582]]}}, {"cell": "Σ7(0001) twist boundary with one Ga", "site": "in place of one Ru, with the grains slid, 12 neighbours at 2.65–2.73 Å and the next at 3.76", "energy_from_the_grain_eV": -0.298, "k_mesh": [5, 5, 1], "energy_eV": -492712.3504953916, "stress_GPa": [[0.5714, 0.0154, 0.0112], [0.0154, 0.5388, 0.3077], [0.0112, 0.3077, -0.7882]], "total_site_moment_bohr_magnetons": 0.0, "start_made_by": "relaxation in the learned potential PET-OMat", "start_angstrom": {"symbols": ["Ru", "Ru", "Ru", "Ru", "Ru", "Ru", "Ru", "Ru", "Ru", "Ru", "Ru", "Ru", "Ru", "Ru", "Ru", "Ru", "Ru", "Ru", "Ru", "Ru", "Ru", "Ru", "Ru", "Ru", "Ru", "Ru", "Ru", "Ru", "Ru", "Ru", "Ru", "Ru", "Ru", "Ru", "Ru", "Ru", "Ru", "Ru", "Ru", "Ru", "Ru", "Ru", "Ru", "Ru", "Ru", "Ru", "Ru", "Ru", "Ru", "Ru", "Ru", "Ru", "Ru", "Ru", "Ru", "Ru", "Ru", "Ru", "Ru", "Ru", "Ru", "Ru", "Ru", "Ru", "Ru", "Ru", "Ru", "Ru", "Ru", "Ru", "Ru", "Ru", "Ru", "Ru", "Ru", "Ru", "Ru", "Ru", "Ru", "Ga", "Ru", "Ru", "Ru", "Ru"], "cell": [[6.75925, 2.341473, 0.0], [1.35185, 7.024419, 0.0], [0.225308, 2.809767, 25.827049]], "positions": [[1.562088, 3.420421, 22.676303], [6.978596, 5.046727, 20.564519], [2.887277, 5.746296, 22.643496], [1.521056, 4.990832, 20.558678], [4.213319, 8.116883, 22.675985], [2.838806, 7.240096, 20.548616], [5.598957, 10.419428, 22.660278], [4.265535, 9.649528, 20.540298], [5.611305, 5.773829, 22.647188], [4.279763, 4.953405, 20.607305], [6.943314, 8.122495, 22.638141], [5.550428, 7.353992, 20.593498], [8.303466, 10.45933, 22.637506], [6.999601, 9.667262, 20.470371], [1.315232, 0.618724, 1.099127], [8.298218, 12.018745, 24.773764], [2.668308, 2.962656, 1.086921], [1.538107, 4.988657, 24.769839], [4.019398, 5.303959, 1.12544], [2.891048, 7.324997, 24.771986], [5.372559, 7.643758, 1.104489], [4.245002, 9.667212, 24.782074], [5.366959, 2.964857, 1.095499], [4.25107, 4.983071, 24.769401], [6.720552, 5.307058, 1.08961], [5.589854, 7.330815, 24.760181], [8.075314, 7.651283, 1.089027], [6.951873, 9.672012, 24.766596], [2.630448, 7.642979, 5.327379], [8.067379, 9.233877, 3.222647], [2.685802, 2.948867, 5.340356], [1.312904, 2.18938, 3.187949], [4.025136, 5.311393, 5.417139], [2.677112, 4.509916, 3.220786], [5.383435, 7.575449, 5.284968], [4.000707, 6.867679, 3.218533], [5.293995, 2.985004, 5.257211], [3.995718, 2.174996, 3.223706], [6.723495, 5.356692, 5.331318], [5.381509, 4.541354, 3.211854], [8.14209, 7.71193, 5.273822], [6.748421, 6.864954, 3.221936], [0.937147, 4.86399, 16.124218], [6.192766, 6.898686, 18.206628], [3.417297, 3.834649, 16.144924], [1.861783, 3.585757, 18.286421], [7.276337, 9.844652, 16.10498], [5.688114, 9.645059, 18.24956], [3.025093, 6.540593, 16.131308], [1.510689, 6.337194, 18.280615], [5.547811, 5.505173, 16.146573], [3.965764, 5.322287, 18.153041], [2.646438, 9.182419, 16.156878], [-0.289023, 1.929716, 18.208982], [5.18424, 8.180862, 16.144623], [3.682927, 8.033367, 18.27069], [0.921018, 4.828047, 11.865681], [6.131311, 6.954811, 14.01539], [3.423444, 3.82519, 11.891925], [1.876346, 3.605687, 14.041848], [7.288195, 9.853536, 11.866118], [5.736214, 9.629635, 14.021667], [3.036323, 6.512874, 11.895535], [1.493606, 6.287084, 14.007874], [5.552648, 5.504868, 11.900613], [4.002819, 5.286675, 14.009405], [1.302754, 2.157745, 11.856881], [-0.240102, 1.938599, 14.01979], [5.157541, 8.180689, 11.85934], [3.621671, 7.96641, 14.035147], [0.854279, 4.7639, 7.665412], [6.106287, 6.972538, 9.732405], [3.433097, 3.821852, 7.592203], [1.8599, 3.576698, 9.730555], [7.379367, 9.824285, 7.676372], [4.42964, 2.60709, 9.736275], [3.038426, 6.483366, 7.625825], [1.477239, 6.240629, 9.731976], [5.538905, 5.497568, 7.591096], [4.004226, 5.276704, 9.75763], [1.303935, 2.150192, 7.502949], [-0.208608, 1.928442, 9.729025], [5.13723, 8.254559, 7.679181], [3.599652, 7.983371, 9.731143]]}, "relaxed_by_dft_angstrom": {"symbols": ["Ru", "Ru", "Ru", "Ru", "Ru", "Ru", "Ru", "Ru", "Ru", "Ru", "Ru", "Ru", "Ru", "Ru", "Ru", "Ru", "Ru", "Ru", "Ru", "Ru", "Ru", "Ru", "Ru", "Ru", "Ru", "Ru", "Ru", "Ru", "Ru", "Ru", "Ru", "Ru", "Ru", "Ru", "Ru", "Ru", "Ru", "Ru", "Ru", "Ru", "Ru", "Ru", "Ru", "Ru", "Ru", "Ru", "Ru", "Ru", "Ru", "Ru", "Ru", "Ru", "Ru", "Ru", "Ru", "Ru", "Ru", "Ru", "Ru", "Ru", "Ru", "Ru", "Ru", "Ru", "Ru", "Ru", "Ru", "Ru", "Ru", "Ru", "Ru", "Ru", "Ru", "Ru", "Ru", "Ru", "Ru", "Ru", "Ru", "Ga", "Ru", "Ru", "Ru", "Ru"], "cell": [[6.75925, 2.341473, 0.0], [1.35185, 7.024419, 0.0], [0.225308, 2.809767, 25.827049]], "positions": [[1.553116, 3.408997, 22.680307], [6.962835, 5.005881, 20.574732], [2.888465, 5.737436, 22.644473], [1.532919, 4.994714, 20.541785], [4.226856, 8.101603, 22.673574], [2.832745, 7.259777, 20.55398], [5.593817, 10.417417, 22.663638], [4.24325, 9.629175, 20.523305], [5.599947, 5.760255, 22.64653], [4.266682, 4.937569, 20.594143], [6.942228, 8.100708, 22.636908], [5.565486, 7.336081, 20.579834], [8.302151, 10.444009, 22.640721], [6.998577, 9.637402, 20.516147], [1.314588, 0.611373, 1.107503], [8.301236, 12.001645, 24.782544], [2.661058, 2.951336, 1.097307], [1.533758, 4.977179, 24.760434], [4.017618, 5.292321, 1.112986], [2.888944, 7.310336, 24.768755], [5.37344, 7.62677, 1.100142], [4.243475, 9.657007, 24.773339], [5.362787, 2.951921, 1.088676], [4.246037, 4.972882, 24.783975], [6.721398, 5.29063, 1.101107], [5.589496, 7.323058, 24.773181], [8.076005, 7.636114, 1.096684], [6.951003, 9.660006, 24.769657], [2.64254, 7.632472, 5.330764], [8.067841, 9.214661, 3.228459], [2.67701, 2.937567, 5.327416], [1.312031, 2.173762, 3.188864], [4.016067, 5.297997, 5.392519], [2.676017, 4.506394, 3.219992], [5.375822, 7.56996, 5.293389], [4.00643, 6.849952, 3.217932], [5.303048, 2.982648, 5.292702], [4.002455, 2.16032, 3.227584], [6.727355, 5.318422, 5.329107], [5.36879, 4.52452, 3.22225], [8.129807, 7.674982, 5.289869], [6.738869, 6.849452, 3.224289], [0.935387, 4.865526, 16.115414], [6.177031, 6.93972, 18.204596], [3.41605, 3.854875, 16.144229], [1.886083, 3.60167, 18.277826], [7.286069, 9.860217, 16.107101], [5.696938, 9.650338, 18.238742], [3.030533, 6.543216, 16.120107], [1.50233, 6.333565, 18.268953], [5.54995, 5.516025, 16.137398], [3.982838, 5.326877, 18.186631], [2.654101, 9.197499, 16.160415], [-0.265648, 1.937035, 18.214329], [5.181896, 8.194398, 16.14253], [3.668552, 8.039966, 18.260821], [0.910914, 4.840633, 11.852869], [6.141478, 6.971433, 14.012367], [3.423399, 3.83866, 11.90329], [1.87363, 3.617143, 14.030966], [7.29754, 9.864059, 11.853609], [5.73971, 9.643874, 14.019708], [3.036489, 6.524521, 11.900193], [1.490817, 6.30213, 14.012821], [5.558897, 5.516663, 11.911163], [4.002217, 5.300435, 13.992651], [1.302459, 2.17277, 11.84721], [-0.235611, 1.943582, 14.02155], [5.159106, 8.200208, 11.861203], [3.626997, 7.984626, 14.025414], [0.865546, 4.775562, 7.658857], [6.103381, 6.992639, 9.7278], [3.444389, 3.851262, 7.595125], [1.869147, 3.596957, 9.725472], [7.376149, 9.849942, 7.658815], [4.428215, 2.624584, 9.728979], [3.037646, 6.49303, 7.592038], [1.481731, 6.258574, 9.733681], [5.537003, 5.523885, 7.593827], [4.006403, 5.291065, 9.770258], [1.302468, 2.167755, 7.574093], [-0.221234, 1.947533, 9.723632], [5.129594, 8.263509, 7.659938], [3.605313, 7.985576, 9.726317]]}}], "run_times": ["r²SCAN lattice constants in the DFT code (2 atoms): 54 s on 16 vCPUs (Intel Xeon).", "r²SCAN equation of state in the DFT code (2 atoms): 19 s on 16 vCPUs (AMD EPYC).", "vibrations with the learned potential PET-OMat (96 atoms): 56 s on 16 vCPUs (AMD EPYC).", "search for sites, and vibrations, with the learned potential PET-OMat, 4 runs (80 to 96 atoms): 69 to 144 s each on 16 vCPUs (AMD EPYC, Intel Xeon).", "r²SCAN relaxation, 14 runs (80 to 96 atoms): 39 to 412 s each on 16 vCPUs (AMD EPYC, Intel Xeon).", "search for the boundary's structure with the learned potential PET-OMat, 3 runs (80 to 88 atoms): 65 to 67 s each on 16 vCPUs (AMD EPYC)."]}